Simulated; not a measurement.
{"series": "N on the O site in a stack of amorphous HfO₂ on amorphous SiO₂, by its depth at interface 1, amorphous HfO₂ under amorphous SiO₂", "what_changes": "its depth, and with it the local bonds and strain, and the potential of any built-in field, which in a glass is an accident of this small cell", "about": "These values are gathered from the members' own records, and the series may have further members that aren't given here. A pair of members is compared in the methods that have both. The methods disagree on it if two put it in opposite orders, each by more than any stated margin, and it's otherwise too close to tell if one is within that margin. Signs are counted likewise. A percentage is null where the mean size is within the margin. Agreement between methods doesn't show that they're right.", "quantities": [{"quantity": "the level +5/+4, in eV over the valence edge of amorphous HfO₂", "methods_and_checks": ["Plane-wave PAW DFT, with waves that fade out about a cutoff of 510 eV and end at 561, the one k-point (¼, ¼, ¼) and 0.01 eV of Gaussian smearing. The meta-GGA r²SCAN and the screened hybrid HSE06 each relaxed all the atoms, at a fixed lattice. Each cell is a periodic stack of 200 to 350 atoms or so, and a charge's images are corrected for in a model of layered dielectrics. Each charge has the lowest form that a search found near that site with the charge kept at the defect. Where a level lies outside the stack's gap, one of its charges is only metastable, and may lie several eV over a form that gives its carrier to the bands. A layer's band edges are calculated apart, in the same functional on a k-mesh, and lined up by the potential at its inner atoms. They are the bulk material's, and lack a thin layer's confinement, though a monolayer's are those of the lone sheet. A crystal's have r²SCAN's shift from spin–orbit coupling, which nothing else has, and a glass's lie in the tails of its bands. Against 10 measured levels of dangling bonds at Si and SiC under SiO₂, HSE06 was 0.58 eV off on average (28% of the gap). That failed our check, as it did no better between like cases than predicting no change. On Si its +1/0 levels were on average 0.31 eV too low (28%), and its 0/−1 levels 0.13 eV too high (12%). On SiC those of a C adatom over a second-layer C, which may not be the measured centre, were 2.01 eV too high (62%). Against 46 measured levels of main-group defects in bulk crystals, placed in the middle of such stacks' channels, HSE06 gave a value for 43, and was 0.13 eV off on average (7% of the gap). That missed our marks, but beat predicting no change between like cases. Against 24 measured levels of transition metals placed likewise, HSE06 was 0.18 eV off on average (13% of the gap). That passed our check. Against 9 measured levels in insulators, which are less surely assigned, HSE06 gave a value for 7, and was 0.54 eV off on average (8% of the insulator's calculated gap), mostly too low. That missed our marks, but beat predicting no change between like cases. Against 36 measured valence offsets at insulators, HSE06 was 0.73 eV off on average (36% of their size), mostly too low. That missed our marks, but beat predicting no change between like cases. HSE06's isotropic hyperfine couplings were a median of 22% from 9 measured ones. That missed our marks, but beat predicting no change between like cases."], "members": [{"member": "5.5 Å into the amorphous HfO₂ from interface 1, amorphous HfO₂ under amorphous SiO₂ (at O189, which was bonded to three Hf)", "note": "In HSE06 these atoms have left their sites in the clean stack, by up to 1.8 Å: in charge +5, N226, Hf7 and O224; in charge +4, Hf7 and O224; in charge +3 and +2, O181. The energies and levels of such a charge include that rearrangement. In HSE06's charge +5 and +4 the stack has rebonded well beyond the defect, and an atom over 5 Å away has moved by over 1 Å. Its energy and levels include that rearrangement. In HSE06's charge +5 and +4 the atoms that have moved or rebonded reach nearly or right across the cell, so that form may need its own periodic images. A cell of twice the area gave no check of it. In HSE06 the far atoms' potential fits the model of charge +5 poorly, so its correction is less sure.", "HSE06": 1.24, "HISS": 1.62, "TASK": 0.61, "r²SCAN": 0.56}, {"member": "2.8 Å into the amorphous HfO₂ from interface 1, amorphous HfO₂ under amorphous SiO₂ (at O80, which was bonded to three Hf)", "note": "In HSE06 these atoms have left their sites in the clean stack, by up to 2.6 Å: in charge +5, N226; in charge +4 and +2, N226 and O79. The energies and levels of such a charge include that rearrangement. In charge +5 the atoms ended in different forms in HSE06 and r²SCAN, so part of their difference is one of structure. In HSE06's charge +5 and +3 the stack has rebonded well beyond the defect, and an atom over 5 Å away has moved by over 1 Å. Its energy and levels include that rearrangement. In HSE06's charge +5, +4 and +3 the atoms that have moved or rebonded reach nearly or right across the cell, so that form may need its own periodic images. ", "HSE06": 0.73, "HISS": 1.05, "TASK": 0.31, "r²SCAN": -0.1}, {"member": "1.9 Å into the amorphous HfO₂ from interface 1, amorphous HfO₂ under amorphous SiO₂ (at O114, which was bonded to four Hf)", "note": "In HSE06's charge +5 every held start rebonded, so that the defect left the site at which it was made, or spread into the glass. A level to a charge that stayed includes that rearrangement, which needn't be undone when the carrier returns. In r²SCAN charge +4 lies 0.48 eV lower, by its relaxation alone, once the defect has moved to a site nearby, which isn't counted here. In HSE06 these atoms have left their sites in the clean stack, by up to 1.8 Å: in charge +4, N226 and Hf36; in charge +3, Hf36. The energies and levels of such a charge include that rearrangement. In charge +5 and +3 the atoms ended in different forms in HSE06 and r²SCAN, so part of their difference is one of structure. A cell of twice the area moves HSE06's energy of charge +3 by +0.27 eV, so the values aren't converged to better than that. In a cell of twice the area, charge +5, +3 and +2 relaxed to other bonds, which is part of its change there. In HSE06 the far atoms' potential fits the model of charge +5 poorly, so its correction is less sure.", "HSE06": 0.59, "HISS": 0.86, "TASK": -0.29, "r²SCAN": -0.03}, {"member": "1.3 Å into the amorphous HfO₂ from interface 1, amorphous HfO₂ under amorphous SiO₂ (at O222, which was bonded to three Hf)", "note": "In HSE06 these atoms have left their sites in the clean stack, by up to 2.5 Å: in charge +5 and +4, Hf40 and O78; in charge +3, Hf40, O50 and O98; in charge +2 and +1, O50 and O98. The energies and levels of such a charge include that rearrangement. In charge +3 and +1 the atoms ended in different forms in HSE06 and r²SCAN, so part of their difference is one of structure. In HSE06's charge +5, +4, +2 and +1 the stack has rebonded well beyond the defect, and an atom over 5 Å away has moved by over 1 Å. Its energy and levels include that rearrangement. A cell of twice the area moves HSE06's energy of charge +1 by +0.54 eV, so the values aren't converged to better than that. In a cell of twice the area, charge +1 relaxed to other bonds, which is part of its change there. In HSE06's charge +5 and +4 the atoms that have moved or rebonded reach nearly or right across the cell, so that form may need its own periodic images. In HSE06 the far atoms' potential fits the model of charge +5, +4 and +3 poorly, so its correction is less sure.", "HSE06": 1.82, "HISS": 2.22, "TASK": 1.33, "r²SCAN": 0.96}, {"member": "0.7 Å into the amorphous HfO₂ from interface 1, amorphous HfO₂ under amorphous SiO₂ (at O71, which was bonded to one Hf and one Si)", "note": "In HSE06 these two charges are never the lowest together. In HSE06 these atoms have left their sites in the clean stack, by up to 2.1 Å: in charge +5 and +4, N226. The energies and levels of such a charge include that rearrangement. In a cell of twice the area, charge +2 relaxed to other bonds, which is part of its change there. In HSE06's charge +5, +4 and +3 the atoms that have moved or rebonded reach nearly or right across the cell, so that form may need its own periodic images. A cell of twice the area gave no check of it. In HSE06 the far atoms' potential fits the model of charge +5 poorly, so its correction is less sure. ", "HSE06": 0.53, "HISS": 0.93, "TASK": 0.01}], "agreement": {"margin": 0.05, "HISS against HSE06": {"on_each_member's_sign": {"agree": 5, "disagree": 0}, "on_each_pair's_order": {"agree": 9, "disagree": 1}, "mean_difference": 0.354, "mean_absolute_difference_as_percent_of_the_mean_size": 36.0, "mean_absolute_difference_in_changes_between_members_as_percent_of_their_mean_size": 10.5}, "TASK against HSE06": {"on_each_member's_sign": {"agree": 3, "disagree": 1, "too_close_to_tell": 1}, "on_each_pair's_order": {"agree": 9, "disagree": 1}, "mean_difference": -0.588, "mean_absolute_difference_as_percent_of_the_mean_size": 59.9, "mean_absolute_difference_in_changes_between_members_as_percent_of_their_mean_size": 32.8}, "r²SCAN against HSE06": {"on_each_member's_sign": {"agree": 2, "disagree": 1, "too_close_to_tell": 1}, "on_each_pair's_order": {"agree": 5, "disagree": 1}, "mean_difference": -0.748, "mean_absolute_difference_as_percent_of_the_mean_size": 68.3, "mean_absolute_difference_in_changes_between_members_as_percent_of_their_mean_size": 20.7}}}, {"quantity": "the level +4/+3, in eV over the valence edge of amorphous HfO₂", "methods_and_checks": ["Plane-wave PAW DFT, with waves that fade out about a cutoff of 510 eV and end at 561, the one k-point (¼, ¼, ¼) and 0.01 eV of Gaussian smearing. The meta-GGA r²SCAN and the screened hybrid HSE06 each relaxed all the atoms, at a fixed lattice. Each cell is a periodic stack of 200 to 350 atoms or so, and a charge's images are corrected for in a model of layered dielectrics. Each charge has the lowest form that a search found near that site with the charge kept at the defect. Where a level lies outside the stack's gap, one of its charges is only metastable, and may lie several eV over a form that gives its carrier to the bands. A layer's band edges are calculated apart, in the same functional on a k-mesh, and lined up by the potential at its inner atoms. They are the bulk material's, and lack a thin layer's confinement, though a monolayer's are those of the lone sheet. A crystal's have r²SCAN's shift from spin–orbit coupling, which nothing else has, and a glass's lie in the tails of its bands. Against 10 measured levels of dangling bonds at Si and SiC under SiO₂, HSE06 was 0.58 eV off on average (28% of the gap). That failed our check, as it did no better between like cases than predicting no change. On Si its +1/0 levels were on average 0.31 eV too low (28%), and its 0/−1 levels 0.13 eV too high (12%). On SiC those of a C adatom over a second-layer C, which may not be the measured centre, were 2.01 eV too high (62%). Against 46 measured levels of main-group defects in bulk crystals, placed in the middle of such stacks' channels, HSE06 gave a value for 43, and was 0.13 eV off on average (7% of the gap). That missed our marks, but beat predicting no change between like cases. Against 24 measured levels of transition metals placed likewise, HSE06 was 0.18 eV off on average (13% of the gap). That passed our check. Against 9 measured levels in insulators, which are less surely assigned, HSE06 gave a value for 7, and was 0.54 eV off on average (8% of the insulator's calculated gap), mostly too low. That missed our marks, but beat predicting no change between like cases. Against 36 measured valence offsets at insulators, HSE06 was 0.73 eV off on average (36% of their size), mostly too low. That missed our marks, but beat predicting no change between like cases. HSE06's isotropic hyperfine couplings were a median of 22% from 9 measured ones. That missed our marks, but beat predicting no change between like cases."], "members": [{"member": "5.5 Å into the amorphous HfO₂ from interface 1, amorphous HfO₂ under amorphous SiO₂ (at O189, which was bonded to three Hf)", "note": "In HSE06 these two charges are never the lowest together. In HSE06 these atoms have left their sites in the clean stack, by up to 1.8 Å: in charge +5, N226, Hf7 and O224; in charge +4, Hf7 and O224; in charge +3 and +2, O181. The energies and levels of such a charge include that rearrangement. In HSE06's charge +5 and +4 the stack has rebonded well beyond the defect, and an atom over 5 Å away has moved by over 1 Å. Its energy and levels include that rearrangement. In HSE06's charge +5 and +4 the atoms that have moved or rebonded reach nearly or right across the cell, so that form may need its own periodic images. A cell of twice the area gave no check of it. In HSE06 the far atoms' potential fits the model of charge +5 poorly, so its correction is less sure.", "HSE06": 2.12, "HISS": 2.6, "TASK": 1.01, "r²SCAN": 1.3}, {"member": "2.8 Å into the amorphous HfO₂ from interface 1, amorphous HfO₂ under amorphous SiO₂ (at O80, which was bonded to three Hf)", "note": "In HSE06 these two charges are never the lowest together. In HSE06 these atoms have left their sites in the clean stack, by up to 2.6 Å: in charge +5, N226; in charge +4 and +2, N226 and O79. The energies and levels of such a charge include that rearrangement. In charge +5 the atoms ended in different forms in HSE06 and r²SCAN, so part of their difference is one of structure. In HSE06's charge +5 and +3 the stack has rebonded well beyond the defect, and an atom over 5 Å away has moved by over 1 Å. Its energy and levels include that rearrangement. In HSE06's charge +5, +4 and +3 the atoms that have moved or rebonded reach nearly or right across the cell, so that form may need its own periodic images. ", "HSE06": 1.43, "HISS": 2.06, "TASK": 0.67, "r²SCAN": 0.64}, {"member": "1.9 Å into the amorphous HfO₂ from interface 1, amorphous HfO₂ under amorphous SiO₂ (at O114, which was bonded to four Hf)", "note": "In HSE06's charge +5 every held start rebonded, so that the defect left the site at which it was made, or spread into the glass. A level to a charge that stayed includes that rearrangement, which needn't be undone when the carrier returns. In r²SCAN charge +4 lies 0.48 eV lower, by its relaxation alone, once the defect has moved to a site nearby, which isn't counted here. In HSE06 these atoms have left their sites in the clean stack, by up to 1.8 Å: in charge +4, N226 and Hf36; in charge +3, Hf36. The energies and levels of such a charge include that rearrangement. In charge +5 and +3 the atoms ended in different forms in HSE06 and r²SCAN, so part of their difference is one of structure. A cell of twice the area moves HSE06's energy of charge +3 by +0.27 eV, so the values aren't converged to better than that. In a cell of twice the area, charge +5, +3 and +2 relaxed to other bonds, which is part of its change there. In HSE06 the far atoms' potential fits the model of charge +5 poorly, so its correction is less sure.", "HSE06": 1.26, "HISS": 1.69, "TASK": 1.15, "r²SCAN": 0.41}, {"member": "1.3 Å into the amorphous HfO₂ from interface 1, amorphous HfO₂ under amorphous SiO₂ (at O222, which was bonded to three Hf)", "note": "In HSE06 these two charges are never the lowest together. In HSE06 these atoms have left their sites in the clean stack, by up to 2.5 Å: in charge +5 and +4, Hf40 and O78; in charge +3, Hf40, O50 and O98; in charge +2 and +1, O50 and O98. The energies and levels of such a charge include that rearrangement. In charge +3 and +1 the atoms ended in different forms in HSE06 and r²SCAN, so part of their difference is one of structure. In HSE06's charge +5, +4, +2 and +1 the stack has rebonded well beyond the defect, and an atom over 5 Å away has moved by over 1 Å. Its energy and levels include that rearrangement. A cell of twice the area moves HSE06's energy of charge +1 by +0.54 eV, so the values aren't converged to better than that. In a cell of twice the area, charge +1 relaxed to other bonds, which is part of its change there. In HSE06's charge +5 and +4 the atoms that have moved or rebonded reach nearly or right across the cell, so that form may need its own periodic images. In HSE06 the far atoms' potential fits the model of charge +5, +4 and +3 poorly, so its correction is less sure.", "HSE06": 2.61, "HISS": 3.2, "TASK": 1.71, "r²SCAN": 1.62}, {"member": "0.7 Å into the amorphous HfO₂ from interface 1, amorphous HfO₂ under amorphous SiO₂ (at O71, which was bonded to one Hf and one Si)", "note": "In HSE06 these two charges are never the lowest together. In HSE06 these atoms have left their sites in the clean stack, by up to 2.1 Å: in charge +5 and +4, N226. The energies and levels of such a charge include that rearrangement. In a cell of twice the area, charge +2 relaxed to other bonds, which is part of its change there. In HSE06's charge +5, +4 and +3 the atoms that have moved or rebonded reach nearly or right across the cell, so that form may need its own periodic images. A cell of twice the area gave no check of it. In HSE06 the far atoms' potential fits the model of charge +5 poorly, so its correction is less sure. ", "HSE06": 0.91, "HISS": 1.65, "TASK": -0.58}], "agreement": {"margin": 0.05, "HISS against HSE06": {"on_each_member's_sign": {"agree": 5, "disagree": 0}, "on_each_pair's_order": {"agree": 9, "disagree": 0, "too_close_to_tell": 1}, "mean_difference": 0.574, "mean_absolute_difference_as_percent_of_the_mean_size": 34.5, "mean_absolute_difference_in_changes_between_members_as_percent_of_their_mean_size": 18.1}, "TASK against HSE06": {"on_each_member's_sign": {"agree": 4, "disagree": 1}, "on_each_pair's_order": {"agree": 8, "disagree": 2}, "mean_difference": -0.874, "mean_absolute_difference_as_percent_of_the_mean_size": 52.5, "mean_absolute_difference_in_changes_between_members_as_percent_of_their_mean_size": 73.0}, "r²SCAN against HSE06": {"on_each_member's_sign": {"agree": 4, "disagree": 0}, "on_each_pair's_order": {"agree": 6, "disagree": 0}, "mean_difference": -0.862, "mean_absolute_difference_as_percent_of_the_mean_size": 46.5, "mean_absolute_difference_in_changes_between_members_as_percent_of_their_mean_size": 13.3}}}, {"quantity": "the level +4/+2, in eV over the valence edge of amorphous HfO₂", "methods_and_checks": ["Plane-wave PAW DFT, with waves that fade out about a cutoff of 510 eV and end at 561, the one k-point (¼, ¼, ¼) and 0.01 eV of Gaussian smearing. The meta-GGA r²SCAN and the screened hybrid HSE06 each relaxed all the atoms, at a fixed lattice. Each cell is a periodic stack of 200 to 350 atoms or so, and a charge's images are corrected for in a model of layered dielectrics. Each charge has the lowest form that a search found near that site with the charge kept at the defect. Where a level lies outside the stack's gap, one of its charges is only metastable, and may lie several eV over a form that gives its carrier to the bands. A layer's band edges are calculated apart, in the same functional on a k-mesh, and lined up by the potential at its inner atoms. They are the bulk material's, and lack a thin layer's confinement, though a monolayer's are those of the lone sheet. A crystal's have r²SCAN's shift from spin–orbit coupling, which nothing else has, and a glass's lie in the tails of its bands. Against 10 measured levels of dangling bonds at Si and SiC under SiO₂, HSE06 was 0.58 eV off on average (28% of the gap). That failed our check, as it did no better between like cases than predicting no change. On Si its +1/0 levels were on average 0.31 eV too low (28%), and its 0/−1 levels 0.13 eV too high (12%). On SiC those of a C adatom over a second-layer C, which may not be the measured centre, were 2.01 eV too high (62%). Against 46 measured levels of main-group defects in bulk crystals, placed in the middle of such stacks' channels, HSE06 gave a value for 43, and was 0.13 eV off on average (7% of the gap). That missed our marks, but beat predicting no change between like cases. Against 24 measured levels of transition metals placed likewise, HSE06 was 0.18 eV off on average (13% of the gap). That passed our check. Against 9 measured levels in insulators, which are less surely assigned, HSE06 gave a value for 7, and was 0.54 eV off on average (8% of the insulator's calculated gap), mostly too low. That missed our marks, but beat predicting no change between like cases. Against 36 measured valence offsets at insulators, HSE06 was 0.73 eV off on average (36% of their size), mostly too low. That missed our marks, but beat predicting no change between like cases. HSE06's isotropic hyperfine couplings were a median of 22% from 9 measured ones. That missed our marks, but beat predicting no change between like cases."], "members": [{"member": "5.5 Å into the amorphous HfO₂ from interface 1, amorphous HfO₂ under amorphous SiO₂ (at O189, which was bonded to three Hf)", "note": "In HSE06 these atoms have left their sites in the clean stack, by up to 1.8 Å: in charge +5, N226, Hf7 and O224; in charge +4, Hf7 and O224; in charge +3 and +2, O181. The energies and levels of such a charge include that rearrangement. In HSE06's charge +5 and +4 the stack has rebonded well beyond the defect, and an atom over 5 Å away has moved by over 1 Å. Its energy and levels include that rearrangement. In HSE06's charge +5 and +4 the atoms that have moved or rebonded reach nearly or right across the cell, so that form may need its own periodic images. A cell of twice the area gave no check of it. In HSE06 the far atoms' potential fits the model of charge +5 poorly, so its correction is less sure.", "HSE06": 2.02, "HISS": 2.54, "TASK": 1.29, "r²SCAN": 1.24}, {"member": "2.8 Å into the amorphous HfO₂ from interface 1, amorphous HfO₂ under amorphous SiO₂ (at O80, which was bonded to three Hf)", "note": "In HSE06 these atoms have left their sites in the clean stack, by up to 2.6 Å: in charge +5, N226; in charge +4 and +2, N226 and O79. The energies and levels of such a charge include that rearrangement. In charge +5 the atoms ended in different forms in HSE06 and r²SCAN, so part of their difference is one of structure. In HSE06's charge +5 and +3 the stack has rebonded well beyond the defect, and an atom over 5 Å away has moved by over 1 Å. Its energy and levels include that rearrangement. In HSE06's charge +5, +4 and +3 the atoms that have moved or rebonded reach nearly or right across the cell, so that form may need its own periodic images. ", "HSE06": 1.41, "HISS": 1.96, "TASK": 0.43, "r²SCAN": 0.53}, {"member": "1.3 Å into the amorphous HfO₂ from interface 1, amorphous HfO₂ under amorphous SiO₂ (at O222, which was bonded to three Hf)", "note": "In HSE06 these atoms have left their sites in the clean stack, by up to 2.5 Å: in charge +5 and +4, Hf40 and O78; in charge +3, Hf40, O50 and O98; in charge +2 and +1, O50 and O98. The energies and levels of such a charge include that rearrangement. In charge +3 and +1 the atoms ended in different forms in HSE06 and r²SCAN, so part of their difference is one of structure. In HSE06's charge +5, +4, +2 and +1 the stack has rebonded well beyond the defect, and an atom over 5 Å away has moved by over 1 Å. Its energy and levels include that rearrangement. A cell of twice the area moves HSE06's energy of charge +1 by +0.54 eV, so the values aren't converged to better than that. In a cell of twice the area, charge +1 relaxed to other bonds, which is part of its change there. In HSE06's charge +5 and +4 the atoms that have moved or rebonded reach nearly or right across the cell, so that form may need its own periodic images. In HSE06 the far atoms' potential fits the model of charge +5, +4 and +3 poorly, so its correction is less sure.", "HSE06": 1.94, "HISS": 2.48, "TASK": 1.3, "r²SCAN": 1.08}], "agreement": {"margin": 0.05, "HISS against HSE06": {"on_each_member's_sign": {"agree": 3, "disagree": 0}, "on_each_pair's_order": {"agree": 3, "disagree": 0}, "mean_difference": 0.537, "mean_absolute_difference_as_percent_of_the_mean_size": 30.0, "mean_absolute_difference_in_changes_between_members_as_percent_of_their_mean_size": 4.9}, "TASK against HSE06": {"on_each_member's_sign": {"agree": 3, "disagree": 0}, "on_each_pair's_order": {"agree": 2, "disagree": 0, "too_close_to_tell": 1}, "mean_difference": -0.783, "mean_absolute_difference_as_percent_of_the_mean_size": 43.8, "mean_absolute_difference_in_changes_between_members_as_percent_of_their_mean_size": 55.7}, "r²SCAN against HSE06": {"on_each_member's_sign": {"agree": 3, "disagree": 0}, "on_each_pair's_order": {"agree": 3, "disagree": 0}, "mean_difference": -0.84, "mean_absolute_difference_as_percent_of_the_mean_size": 46.9, "mean_absolute_difference_in_changes_between_members_as_percent_of_their_mean_size": 16.4}}}, {"quantity": "the level +3/+2, in eV over the valence edge of amorphous HfO₂", "methods_and_checks": ["Plane-wave PAW DFT, with waves that fade out about a cutoff of 510 eV and end at 561, the one k-point (¼, ¼, ¼) and 0.01 eV of Gaussian smearing. The meta-GGA r²SCAN and the screened hybrid HSE06 each relaxed all the atoms, at a fixed lattice. Each cell is a periodic stack of 200 to 350 atoms or so, and a charge's images are corrected for in a model of layered dielectrics. Each charge has the lowest form that a search found near that site with the charge kept at the defect. Where a level lies outside the stack's gap, one of its charges is only metastable, and may lie several eV over a form that gives its carrier to the bands. A layer's band edges are calculated apart, in the same functional on a k-mesh, and lined up by the potential at its inner atoms. They are the bulk material's, and lack a thin layer's confinement, though a monolayer's are those of the lone sheet. A crystal's have r²SCAN's shift from spin–orbit coupling, which nothing else has, and a glass's lie in the tails of its bands. Against 10 measured levels of dangling bonds at Si and SiC under SiO₂, HSE06 was 0.58 eV off on average (28% of the gap). That failed our check, as it did no better between like cases than predicting no change. On Si its +1/0 levels were on average 0.31 eV too low (28%), and its 0/−1 levels 0.13 eV too high (12%). On SiC those of a C adatom over a second-layer C, which may not be the measured centre, were 2.01 eV too high (62%). Against 46 measured levels of main-group defects in bulk crystals, placed in the middle of such stacks' channels, HSE06 gave a value for 43, and was 0.13 eV off on average (7% of the gap). That missed our marks, but beat predicting no change between like cases. Against 24 measured levels of transition metals placed likewise, HSE06 was 0.18 eV off on average (13% of the gap). That passed our check. Against 9 measured levels in insulators, which are less surely assigned, HSE06 gave a value for 7, and was 0.54 eV off on average (8% of the insulator's calculated gap), mostly too low. That missed our marks, but beat predicting no change between like cases. Against 36 measured valence offsets at insulators, HSE06 was 0.73 eV off on average (36% of their size), mostly too low. That missed our marks, but beat predicting no change between like cases. HSE06's isotropic hyperfine couplings were a median of 22% from 9 measured ones. That missed our marks, but beat predicting no change between like cases."], "members": [{"member": "5.5 Å into the amorphous HfO₂ from interface 1, amorphous HfO₂ under amorphous SiO₂ (at O189, which was bonded to three Hf)", "note": "In HSE06 these two charges are never the lowest together. In HSE06 these atoms have left their sites in the clean stack, by up to 1.8 Å: in charge +5, N226, Hf7 and O224; in charge +4, Hf7 and O224; in charge +3 and +2, O181. The energies and levels of such a charge include that rearrangement. In HSE06's charge +5 and +4 the stack has rebonded well beyond the defect, and an atom over 5 Å away has moved by over 1 Å. Its energy and levels include that rearrangement. In HSE06's charge +5 and +4 the atoms that have moved or rebonded reach nearly or right across the cell, so that form may need its own periodic images. A cell of twice the area gave no check of it. In HSE06 the far atoms' potential fits the model of charge +5 poorly, so its correction is less sure.", "HSE06": 1.92, "HISS": 2.48, "TASK": 1.56, "r²SCAN": 1.18}, {"member": "2.8 Å into the amorphous HfO₂ from interface 1, amorphous HfO₂ under amorphous SiO₂ (at O80, which was bonded to three Hf)", "note": "In HSE06 these two charges are never the lowest together. In HSE06 these atoms have left their sites in the clean stack, by up to 2.6 Å: in charge +5, N226; in charge +4 and +2, N226 and O79. The energies and levels of such a charge include that rearrangement. In charge +5 the atoms ended in different forms in HSE06 and r²SCAN, so part of their difference is one of structure. In HSE06's charge +5 and +3 the stack has rebonded well beyond the defect, and an atom over 5 Å away has moved by over 1 Å. Its energy and levels include that rearrangement. In HSE06's charge +5, +4 and +3 the atoms that have moved or rebonded reach nearly or right across the cell, so that form may need its own periodic images. ", "HSE06": 1.39, "HISS": 1.85, "TASK": 0.2, "r²SCAN": 0.42}, {"member": "1.9 Å into the amorphous HfO₂ from interface 1, amorphous HfO₂ under amorphous SiO₂ (at O114, which was bonded to four Hf)", "note": "In HSE06 these two charges are never the lowest together. In HSE06's charge +5 every held start rebonded, so that the defect left the site at which it was made, or spread into the glass. A level to a charge that stayed includes that rearrangement, which needn't be undone when the carrier returns. In r²SCAN charge +4 lies 0.48 eV lower, by its relaxation alone, once the defect has moved to a site nearby, which isn't counted here. In HSE06 these atoms have left their sites in the clean stack, by up to 1.8 Å: in charge +4, N226 and Hf36; in charge +3, Hf36. The energies and levels of such a charge include that rearrangement. In charge +5 and +3 the atoms ended in different forms in HSE06 and r²SCAN, so part of their difference is one of structure. A cell of twice the area moves HSE06's energy of charge +3 by +0.27 eV, so the values aren't converged to better than that. In a cell of twice the area, charge +5, +3 and +2 relaxed to other bonds, which is part of its change there. In HSE06 the far atoms' potential fits the model of charge +5 poorly, so its correction is less sure.", "HSE06": 1.4, "HISS": 1.83, "TASK": 0.43, "r²SCAN": 0.64}, {"member": "1.3 Å into the amorphous HfO₂ from interface 1, amorphous HfO₂ under amorphous SiO₂ (at O222, which was bonded to three Hf)", "note": "In HSE06 these two charges are never the lowest together. In HSE06 these atoms have left their sites in the clean stack, by up to 2.5 Å: in charge +5 and +4, Hf40 and O78; in charge +3, Hf40, O50 and O98; in charge +2 and +1, O50 and O98. The energies and levels of such a charge include that rearrangement. In charge +3 and +1 the atoms ended in different forms in HSE06 and r²SCAN, so part of their difference is one of structure. In HSE06's charge +5, +4, +2 and +1 the stack has rebonded well beyond the defect, and an atom over 5 Å away has moved by over 1 Å. Its energy and levels include that rearrangement. A cell of twice the area moves HSE06's energy of charge +1 by +0.54 eV, so the values aren't converged to better than that. In a cell of twice the area, charge +1 relaxed to other bonds, which is part of its change there. In HSE06's charge +5 and +4 the atoms that have moved or rebonded reach nearly or right across the cell, so that form may need its own periodic images. In HSE06 the far atoms' potential fits the model of charge +5, +4 and +3 poorly, so its correction is less sure.", "HSE06": 1.27, "HISS": 1.75, "TASK": 0.89, "r²SCAN": 0.55}, {"member": "0.7 Å into the amorphous HfO₂ from interface 1, amorphous HfO₂ under amorphous SiO₂ (at O71, which was bonded to one Hf and one Si)", "note": "In HSE06 these two charges are never the lowest together. In HSE06 these atoms have left their sites in the clean stack, by up to 2.1 Å: in charge +5 and +4, N226. The energies and levels of such a charge include that rearrangement. In a cell of twice the area, charge +2 relaxed to other bonds, which is part of its change there. In HSE06's charge +5, +4 and +3 the atoms that have moved or rebonded reach nearly or right across the cell, so that form may need its own periodic images. A cell of twice the area gave no check of it. In HSE06 the far atoms' potential fits the model of charge +5 poorly, so its correction is less sure. ", "HSE06": -0.37, "HISS": -0.15, "TASK": -0.9}], "agreement": {"margin": 0.05, "HISS against HSE06": {"on_each_member's_sign": {"agree": 5, "disagree": 0}, "on_each_pair's_order": {"agree": 9, "disagree": 0, "too_close_to_tell": 1}, "mean_difference": 0.43, "mean_absolute_difference_as_percent_of_the_mean_size": 33.9, "mean_absolute_difference_in_changes_between_members_as_percent_of_their_mean_size": 15.5}, "TASK against HSE06": {"on_each_member's_sign": {"agree": 5, "disagree": 0}, "on_each_pair's_order": {"agree": 7, "disagree": 2, "too_close_to_tell": 1}, "mean_difference": -0.686, "mean_absolute_difference_as_percent_of_the_mean_size": 54.0, "mean_absolute_difference_in_changes_between_members_as_percent_of_their_mean_size": 47.8}, "r²SCAN against HSE06": {"on_each_member's_sign": {"agree": 4, "disagree": 0}, "on_each_pair's_order": {"agree": 4, "disagree": 1, "too_close_to_tell": 1}, "mean_difference": -0.797, "mean_absolute_difference_as_percent_of_the_mean_size": 53.3, "mean_absolute_difference_in_changes_between_members_as_percent_of_their_mean_size": 39.3}}}, {"quantity": "the level +2/+1, in eV over the valence edge of amorphous HfO₂", "methods_and_checks": ["Plane-wave PAW DFT, with waves that fade out about a cutoff of 510 eV and end at 561, the one k-point (¼, ¼, ¼) and 0.01 eV of Gaussian smearing. The meta-GGA r²SCAN and the screened hybrid HSE06 each relaxed all the atoms, at a fixed lattice. Each cell is a periodic stack of 200 to 350 atoms or so, and a charge's images are corrected for in a model of layered dielectrics. Each charge has the lowest form that a search found near that site with the charge kept at the defect. Where a level lies outside the stack's gap, one of its charges is only metastable, and may lie several eV over a form that gives its carrier to the bands. A layer's band edges are calculated apart, in the same functional on a k-mesh, and lined up by the potential at its inner atoms. They are the bulk material's, and lack a thin layer's confinement, though a monolayer's are those of the lone sheet. A crystal's have r²SCAN's shift from spin–orbit coupling, which nothing else has, and a glass's lie in the tails of its bands. Against 10 measured levels of dangling bonds at Si and SiC under SiO₂, HSE06 was 0.58 eV off on average (28% of the gap). That failed our check, as it did no better between like cases than predicting no change. On Si its +1/0 levels were on average 0.31 eV too low (28%), and its 0/−1 levels 0.13 eV too high (12%). On SiC those of a C adatom over a second-layer C, which may not be the measured centre, were 2.01 eV too high (62%). Against 46 measured levels of main-group defects in bulk crystals, placed in the middle of such stacks' channels, HSE06 gave a value for 43, and was 0.13 eV off on average (7% of the gap). That missed our marks, but beat predicting no change between like cases. Against 24 measured levels of transition metals placed likewise, HSE06 was 0.18 eV off on average (13% of the gap). That passed our check. Against 9 measured levels in insulators, which are less surely assigned, HSE06 gave a value for 7, and was 0.54 eV off on average (8% of the insulator's calculated gap), mostly too low. That missed our marks, but beat predicting no change between like cases. Against 36 measured valence offsets at insulators, HSE06 was 0.73 eV off on average (36% of their size), mostly too low. That missed our marks, but beat predicting no change between like cases. HSE06's isotropic hyperfine couplings were a median of 22% from 9 measured ones. That missed our marks, but beat predicting no change between like cases."], "members": [{"member": "5.5 Å into the amorphous HfO₂ from interface 1, amorphous HfO₂ under amorphous SiO₂ (at O189, which was bonded to three Hf)", "note": "In HSE06 these two charges are never the lowest together. In HSE06 these atoms have left their sites in the clean stack, by up to 1.8 Å: in charge +5, N226, Hf7 and O224; in charge +4, Hf7 and O224; in charge +3 and +2, O181. The energies and levels of such a charge include that rearrangement. In HSE06's charge +5 and +4 the stack has rebonded well beyond the defect, and an atom over 5 Å away has moved by over 1 Å. Its energy and levels include that rearrangement. In HSE06's charge +5 and +4 the atoms that have moved or rebonded reach nearly or right across the cell, so that form may need its own periodic images. A cell of twice the area gave no check of it. In HSE06 the far atoms' potential fits the model of charge +5 poorly, so its correction is less sure.", "HSE06": 2.25, "HISS": 2.79, "TASK": 1.53, "r²SCAN": 1.42}, {"member": "2.8 Å into the amorphous HfO₂ from interface 1, amorphous HfO₂ under amorphous SiO₂ (at O80, which was bonded to three Hf)", "note": "In HSE06 these two charges are never the lowest together. In HSE06 these atoms have left their sites in the clean stack, by up to 2.6 Å: in charge +5, N226; in charge +4 and +2, N226 and O79. The energies and levels of such a charge include that rearrangement. In charge +5 the atoms ended in different forms in HSE06 and r²SCAN, so part of their difference is one of structure. In HSE06's charge +5 and +3 the stack has rebonded well beyond the defect, and an atom over 5 Å away has moved by over 1 Å. Its energy and levels include that rearrangement. In HSE06's charge +5, +4 and +3 the atoms that have moved or rebonded reach nearly or right across the cell, so that form may need its own periodic images. ", "HSE06": 1.37, "HISS": 1.88, "TASK": 0.74, "r²SCAN": 0.62}, {"member": "1.9 Å into the amorphous HfO₂ from interface 1, amorphous HfO₂ under amorphous SiO₂ (at O114, which was bonded to four Hf)", "note": "In HSE06 these two charges are never the lowest together. In HSE06's charge +5 every held start rebonded, so that the defect left the site at which it was made, or spread into the glass. A level to a charge that stayed includes that rearrangement, which needn't be undone when the carrier returns. In r²SCAN charge +4 lies 0.48 eV lower, by its relaxation alone, once the defect has moved to a site nearby, which isn't counted here. In HSE06 these atoms have left their sites in the clean stack, by up to 1.8 Å: in charge +4, N226 and Hf36; in charge +3, Hf36. The energies and levels of such a charge include that rearrangement. In charge +5 and +3 the atoms ended in different forms in HSE06 and r²SCAN, so part of their difference is one of structure. A cell of twice the area moves HSE06's energy of charge +3 by +0.27 eV, so the values aren't converged to better than that. In a cell of twice the area, charge +5, +3 and +2 relaxed to other bonds, which is part of its change there. In HSE06 the far atoms' potential fits the model of charge +5 poorly, so its correction is less sure.", "HSE06": 1.39, "HISS": 2.02, "TASK": 0.83, "r²SCAN": 0.73}, {"member": "1.3 Å into the amorphous HfO₂ from interface 1, amorphous HfO₂ under amorphous SiO₂ (at O222, which was bonded to three Hf)", "note": "In HSE06 these two charges are never the lowest together. In HSE06 these atoms have left their sites in the clean stack, by up to 2.5 Å: in charge +5 and +4, Hf40 and O78; in charge +3, Hf40, O50 and O98; in charge +2 and +1, O50 and O98. The energies and levels of such a charge include that rearrangement. In charge +3 and +1 the atoms ended in different forms in HSE06 and r²SCAN, so part of their difference is one of structure. In HSE06's charge +5, +4, +2 and +1 the stack has rebonded well beyond the defect, and an atom over 5 Å away has moved by over 1 Å. Its energy and levels include that rearrangement. A cell of twice the area moves HSE06's energy of charge +1 by +0.54 eV, so the values aren't converged to better than that. In a cell of twice the area, charge +1 relaxed to other bonds, which is part of its change there. In HSE06's charge +5 and +4 the atoms that have moved or rebonded reach nearly or right across the cell, so that form may need its own periodic images. In HSE06 the far atoms' potential fits the model of charge +5, +4 and +3 poorly, so its correction is less sure.", "HSE06": 2.51, "HISS": 3.09, "TASK": 1.92, "r²SCAN": 1.72}, {"member": "0.7 Å into the amorphous HfO₂ from interface 1, amorphous HfO₂ under amorphous SiO₂ (at O71, which was bonded to one Hf and one Si)", "note": "In HSE06 these atoms have left their sites in the clean stack, by up to 2.1 Å: in charge +5 and +4, N226. The energies and levels of such a charge include that rearrangement. In a cell of twice the area, charge +2 relaxed to other bonds, which is part of its change there. In HSE06's charge +5, +4 and +3 the atoms that have moved or rebonded reach nearly or right across the cell, so that form may need its own periodic images. A cell of twice the area gave no check of it. In HSE06 the far atoms' potential fits the model of charge +5 poorly, so its correction is less sure. ", "HSE06": 0.94, "HISS": 1.45, "TASK": 0.25, "r²SCAN": 0.16}], "agreement": {"margin": 0.05, "HISS against HSE06": {"on_each_member's_sign": {"agree": 5, "disagree": 0}, "on_each_pair's_order": {"agree": 9, "disagree": 0, "too_close_to_tell": 1}, "mean_difference": 0.554, "mean_absolute_difference_as_percent_of_the_mean_size": 32.7, "mean_absolute_difference_in_changes_between_members_as_percent_of_their_mean_size": 7.7}, "TASK against HSE06": {"on_each_member's_sign": {"agree": 5, "disagree": 0}, "on_each_pair's_order": {"agree": 9, "disagree": 0, "too_close_to_tell": 1}, "mean_difference": -0.638, "mean_absolute_difference_as_percent_of_the_mean_size": 37.7, "mean_absolute_difference_in_changes_between_members_as_percent_of_their_mean_size": 10.4}, "r²SCAN against HSE06": {"on_each_member's_sign": {"agree": 5, "disagree": 0}, "on_each_pair's_order": {"agree": 9, "disagree": 0, "too_close_to_tell": 1}, "mean_difference": -0.762, "mean_absolute_difference_as_percent_of_the_mean_size": 45.0, "mean_absolute_difference_in_changes_between_members_as_percent_of_their_mean_size": 9.5}}}, {"quantity": "the level +1/0, in eV over the valence edge of amorphous HfO₂", "methods_and_checks": ["Plane-wave PAW DFT, with waves that fade out about a cutoff of 510 eV and end at 561, the one k-point (¼, ¼, ¼) and 0.01 eV of Gaussian smearing. The meta-GGA r²SCAN and the screened hybrid HSE06 each relaxed all the atoms, at a fixed lattice. Each cell is a periodic stack of 200 to 350 atoms or so, and a charge's images are corrected for in a model of layered dielectrics. Each charge has the lowest form that a search found near that site with the charge kept at the defect. Where a level lies outside the stack's gap, one of its charges is only metastable, and may lie several eV over a form that gives its carrier to the bands. A layer's band edges are calculated apart, in the same functional on a k-mesh, and lined up by the potential at its inner atoms. They are the bulk material's, and lack a thin layer's confinement, though a monolayer's are those of the lone sheet. A crystal's have r²SCAN's shift from spin–orbit coupling, which nothing else has, and a glass's lie in the tails of its bands. Against 10 measured levels of dangling bonds at Si and SiC under SiO₂, HSE06 was 0.58 eV off on average (28% of the gap). That failed our check, as it did no better between like cases than predicting no change. On Si its +1/0 levels were on average 0.31 eV too low (28%), and its 0/−1 levels 0.13 eV too high (12%). On SiC those of a C adatom over a second-layer C, which may not be the measured centre, were 2.01 eV too high (62%). Against 46 measured levels of main-group defects in bulk crystals, placed in the middle of such stacks' channels, HSE06 gave a value for 43, and was 0.13 eV off on average (7% of the gap). That missed our marks, but beat predicting no change between like cases. Against 24 measured levels of transition metals placed likewise, HSE06 was 0.18 eV off on average (13% of the gap). That passed our check. Against 9 measured levels in insulators, which are less surely assigned, HSE06 gave a value for 7, and was 0.54 eV off on average (8% of the insulator's calculated gap), mostly too low. That missed our marks, but beat predicting no change between like cases. Against 36 measured valence offsets at insulators, HSE06 was 0.73 eV off on average (36% of their size), mostly too low. That missed our marks, but beat predicting no change between like cases. HSE06's isotropic hyperfine couplings were a median of 22% from 9 measured ones. That missed our marks, but beat predicting no change between like cases."], "members": [{"member": "5.5 Å into the amorphous HfO₂ from interface 1, amorphous HfO₂ under amorphous SiO₂ (at O189, which was bonded to three Hf)", "note": "In HSE06 these two charges are never the lowest together. In HSE06 these atoms have left their sites in the clean stack, by up to 1.8 Å: in charge +5, N226, Hf7 and O224; in charge +4, Hf7 and O224; in charge +3 and +2, O181. The energies and levels of such a charge include that rearrangement. In HSE06's charge +5 and +4 the stack has rebonded well beyond the defect, and an atom over 5 Å away has moved by over 1 Å. Its energy and levels include that rearrangement. In HSE06's charge +5 and +4 the atoms that have moved or rebonded reach nearly or right across the cell, so that form may need its own periodic images. A cell of twice the area gave no check of it. In HSE06 the far atoms' potential fits the model of charge +5 poorly, so its correction is less sure.", "HSE06": 1.92, "HISS": 2.32, "TASK": 1.19, "r²SCAN": 1.0}, {"member": "2.8 Å into the amorphous HfO₂ from interface 1, amorphous HfO₂ under amorphous SiO₂ (at O80, which was bonded to three Hf)", "note": "In HSE06 these atoms have left their sites in the clean stack, by up to 2.6 Å: in charge +5, N226; in charge +4 and +2, N226 and O79. The energies and levels of such a charge include that rearrangement. In charge +5 the atoms ended in different forms in HSE06 and r²SCAN, so part of their difference is one of structure. In HSE06's charge +5 and +3 the stack has rebonded well beyond the defect, and an atom over 5 Å away has moved by over 1 Å. Its energy and levels include that rearrangement. In HSE06's charge +5, +4 and +3 the atoms that have moved or rebonded reach nearly or right across the cell, so that form may need its own periodic images. ", "HSE06": 2.22, "HISS": 2.64, "TASK": 1.34, "r²SCAN": 1.29}, {"member": "1.9 Å into the amorphous HfO₂ from interface 1, amorphous HfO₂ under amorphous SiO₂ (at O114, which was bonded to four Hf)", "note": "In HSE06 these two charges are never the lowest together. In HSE06's charge +5 every held start rebonded, so that the defect left the site at which it was made, or spread into the glass. A level to a charge that stayed includes that rearrangement, which needn't be undone when the carrier returns. In r²SCAN charge +4 lies 0.48 eV lower, by its relaxation alone, once the defect has moved to a site nearby, which isn't counted here. In HSE06 these atoms have left their sites in the clean stack, by up to 1.8 Å: in charge +4, N226 and Hf36; in charge +3, Hf36. The energies and levels of such a charge include that rearrangement. In charge +5 and +3 the atoms ended in different forms in HSE06 and r²SCAN, so part of their difference is one of structure. A cell of twice the area moves HSE06's energy of charge +3 by +0.27 eV, so the values aren't converged to better than that. In a cell of twice the area, charge +5, +3 and +2 relaxed to other bonds, which is part of its change there. In HSE06 the far atoms' potential fits the model of charge +5 poorly, so its correction is less sure.", "HSE06": 1.82, "HISS": 2.17, "TASK": 0.97, "r²SCAN": 0.74}, {"member": "1.3 Å into the amorphous HfO₂ from interface 1, amorphous HfO₂ under amorphous SiO₂ (at O222, which was bonded to three Hf)", "note": "In HSE06 these two charges are never the lowest together. In HSE06 these atoms have left their sites in the clean stack, by up to 2.5 Å: in charge +5 and +4, Hf40 and O78; in charge +3, Hf40, O50 and O98; in charge +2 and +1, O50 and O98. The energies and levels of such a charge include that rearrangement. In charge +3 and +1 the atoms ended in different forms in HSE06 and r²SCAN, so part of their difference is one of structure. In HSE06's charge +5, +4, +2 and +1 the stack has rebonded well beyond the defect, and an atom over 5 Å away has moved by over 1 Å. Its energy and levels include that rearrangement. A cell of twice the area moves HSE06's energy of charge +1 by +0.54 eV, so the values aren't converged to better than that. In a cell of twice the area, charge +1 relaxed to other bonds, which is part of its change there. In HSE06's charge +5 and +4 the atoms that have moved or rebonded reach nearly or right across the cell, so that form may need its own periodic images. In HSE06 the far atoms' potential fits the model of charge +5, +4 and +3 poorly, so its correction is less sure.", "HSE06": 2.07, "HISS": 2.39, "TASK": 1.0, "r²SCAN": 1.13}, {"member": "0.7 Å into the amorphous HfO₂ from interface 1, amorphous HfO₂ under amorphous SiO₂ (at O71, which was bonded to one Hf and one Si)", "note": "In HSE06 these two charges are never the lowest together. In HSE06 these atoms have left their sites in the clean stack, by up to 2.1 Å: in charge +5 and +4, N226. The energies and levels of such a charge include that rearrangement. In a cell of twice the area, charge +2 relaxed to other bonds, which is part of its change there. In HSE06's charge +5, +4 and +3 the atoms that have moved or rebonded reach nearly or right across the cell, so that form may need its own periodic images. A cell of twice the area gave no check of it. In HSE06 the far atoms' potential fits the model of charge +5 poorly, so its correction is less sure. ", "HSE06": 1.66, "HISS": 2.04, "TASK": 0.87, "r²SCAN": 0.69}, {"member": "0.7 Å into the amorphous SiO₂ from interface 1, amorphous HfO₂ under amorphous SiO₂ (at O83, which was bonded to two Si and one Hf)", "HSE06": 0.69, "HISS": 0.97, "TASK": 0.16}, {"member": "1.7 Å into the amorphous SiO₂ from interface 1, amorphous HfO₂ under amorphous SiO₂ (at O44, which was bonded to one Hf and one Si)", "note": "In HSE06 these two charges are never the lowest together. A cell of twice the area moves HSE06's energy of charge +1 by -0.44 eV, 0 by -0.50 eV and −1 by -0.49 eV, so the values aren't converged to better than that.", "HSE06": 2.09, "HISS": 2.58, "TASK": 1.22, "r²SCAN": 1.07}, {"member": "4.9 Å into the amorphous SiO₂ from interface 1, amorphous HfO₂ under amorphous SiO₂ (at O168, which was bonded to two Si)", "note": "In a cell of twice the area, charge +1 relaxed to other bonds, which is part of its change there.", "HSE06": 1.73, "HISS": 2.18, "TASK": 0.6, "r²SCAN": 0.76}], "agreement": {"margin": 0.05, "HISS against HSE06": {"on_each_member's_sign": {"agree": 8, "disagree": 0}, "on_each_pair's_order": {"agree": 26, "disagree": 0, "too_close_to_tell": 2}, "mean_difference": 0.386, "mean_absolute_difference_as_percent_of_the_mean_size": 21.8, "mean_absolute_difference_in_changes_between_members_as_percent_of_their_mean_size": 16.8}, "TASK against HSE06": {"on_each_member's_sign": {"agree": 8, "disagree": 0}, "on_each_pair's_order": {"agree": 23, "disagree": 2, "too_close_to_tell": 3}, "mean_difference": -0.856, "mean_absolute_difference_as_percent_of_the_mean_size": 48.2, "mean_absolute_difference_in_changes_between_members_as_percent_of_their_mean_size": 44.3}, "r²SCAN against HSE06": {"on_each_member's_sign": {"agree": 7, "disagree": 0}, "on_each_pair's_order": {"agree": 18, "disagree": 0, "too_close_to_tell": 3}, "mean_difference": -0.976, "mean_absolute_difference_as_percent_of_the_mean_size": 50.6, "mean_absolute_difference_in_changes_between_members_as_percent_of_their_mean_size": 26.0}}}, {"quantity": "the level 0/−1, in eV over the valence edge of amorphous HfO₂", "methods_and_checks": ["Plane-wave PAW DFT, with waves that fade out about a cutoff of 510 eV and end at 561, the one k-point (¼, ¼, ¼) and 0.01 eV of Gaussian smearing. The meta-GGA r²SCAN and the screened hybrid HSE06 each relaxed all the atoms, at a fixed lattice. Each cell is a periodic stack of 200 to 350 atoms or so, and a charge's images are corrected for in a model of layered dielectrics. Each charge has the lowest form that a search found near that site with the charge kept at the defect. Where a level lies outside the stack's gap, one of its charges is only metastable, and may lie several eV over a form that gives its carrier to the bands. A layer's band edges are calculated apart, in the same functional on a k-mesh, and lined up by the potential at its inner atoms. They are the bulk material's, and lack a thin layer's confinement, though a monolayer's are those of the lone sheet. A crystal's have r²SCAN's shift from spin–orbit coupling, which nothing else has, and a glass's lie in the tails of its bands. Against 10 measured levels of dangling bonds at Si and SiC under SiO₂, HSE06 was 0.58 eV off on average (28% of the gap). That failed our check, as it did no better between like cases than predicting no change. On Si its +1/0 levels were on average 0.31 eV too low (28%), and its 0/−1 levels 0.13 eV too high (12%). On SiC those of a C adatom over a second-layer C, which may not be the measured centre, were 2.01 eV too high (62%). Against 46 measured levels of main-group defects in bulk crystals, placed in the middle of such stacks' channels, HSE06 gave a value for 43, and was 0.13 eV off on average (7% of the gap). That missed our marks, but beat predicting no change between like cases. Against 24 measured levels of transition metals placed likewise, HSE06 was 0.18 eV off on average (13% of the gap). That passed our check. Against 9 measured levels in insulators, which are less surely assigned, HSE06 gave a value for 7, and was 0.54 eV off on average (8% of the insulator's calculated gap), mostly too low. That missed our marks, but beat predicting no change between like cases. Against 36 measured valence offsets at insulators, HSE06 was 0.73 eV off on average (36% of their size), mostly too low. That missed our marks, but beat predicting no change between like cases. HSE06's isotropic hyperfine couplings were a median of 22% from 9 measured ones. That missed our marks, but beat predicting no change between like cases."], "members": [{"member": "5.5 Å into the amorphous HfO₂ from interface 1, amorphous HfO₂ under amorphous SiO₂ (at O189, which was bonded to three Hf)", "note": "In HSE06 these atoms have left their sites in the clean stack, by up to 1.8 Å: in charge +5, N226, Hf7 and O224; in charge +4, Hf7 and O224; in charge +3 and +2, O181. The energies and levels of such a charge include that rearrangement. In HSE06's charge +5 and +4 the stack has rebonded well beyond the defect, and an atom over 5 Å away has moved by over 1 Å. Its energy and levels include that rearrangement. In HSE06's charge +5 and +4 the atoms that have moved or rebonded reach nearly or right across the cell, so that form may need its own periodic images. A cell of twice the area gave no check of it. In HSE06 the far atoms' potential fits the model of charge +5 poorly, so its correction is less sure.", "HSE06": 2.39, "HISS": 3.1, "TASK": 1.66, "r²SCAN": 1.65}, {"member": "2.8 Å into the amorphous HfO₂ from interface 1, amorphous HfO₂ under amorphous SiO₂ (at O80, which was bonded to three Hf)", "note": "In HSE06 these atoms have left their sites in the clean stack, by up to 2.6 Å: in charge +5, N226; in charge +4 and +2, N226 and O79. The energies and levels of such a charge include that rearrangement. In charge +5 the atoms ended in different forms in HSE06 and r²SCAN, so part of their difference is one of structure. In HSE06's charge +5 and +3 the stack has rebonded well beyond the defect, and an atom over 5 Å away has moved by over 1 Å. Its energy and levels include that rearrangement. In HSE06's charge +5, +4 and +3 the atoms that have moved or rebonded reach nearly or right across the cell, so that form may need its own periodic images. ", "HSE06": 2.26, "HISS": 2.94, "TASK": 1.55, "r²SCAN": 1.54}, {"member": "1.9 Å into the amorphous HfO₂ from interface 1, amorphous HfO₂ under amorphous SiO₂ (at O114, which was bonded to four Hf)", "note": "In HSE06 these two charges are never the lowest together. In HSE06's charge +5 every held start rebonded, so that the defect left the site at which it was made, or spread into the glass. A level to a charge that stayed includes that rearrangement, which needn't be undone when the carrier returns. In r²SCAN charge +4 lies 0.48 eV lower, by its relaxation alone, once the defect has moved to a site nearby, which isn't counted here. In HSE06 these atoms have left their sites in the clean stack, by up to 1.8 Å: in charge +4, N226 and Hf36; in charge +3, Hf36. The energies and levels of such a charge include that rearrangement. In charge +5 and +3 the atoms ended in different forms in HSE06 and r²SCAN, so part of their difference is one of structure. A cell of twice the area moves HSE06's energy of charge +3 by +0.27 eV, so the values aren't converged to better than that. In a cell of twice the area, charge +5, +3 and +2 relaxed to other bonds, which is part of its change there. In HSE06 the far atoms' potential fits the model of charge +5 poorly, so its correction is less sure.", "HSE06": 1.23, "HISS": 1.81, "TASK": 0.59, "r²SCAN": 0.57}, {"member": "1.3 Å into the amorphous HfO₂ from interface 1, amorphous HfO₂ under amorphous SiO₂ (at O222, which was bonded to three Hf)", "note": "In HSE06 these two charges are never the lowest together. In HSE06 these atoms have left their sites in the clean stack, by up to 2.5 Å: in charge +5 and +4, Hf40 and O78; in charge +3, Hf40, O50 and O98; in charge +2 and +1, O50 and O98. The energies and levels of such a charge include that rearrangement. In charge +3 and +1 the atoms ended in different forms in HSE06 and r²SCAN, so part of their difference is one of structure. In HSE06's charge +5, +4, +2 and +1 the stack has rebonded well beyond the defect, and an atom over 5 Å away has moved by over 1 Å. Its energy and levels include that rearrangement. A cell of twice the area moves HSE06's energy of charge +1 by +0.54 eV, so the values aren't converged to better than that. In a cell of twice the area, charge +1 relaxed to other bonds, which is part of its change there. In HSE06's charge +5 and +4 the atoms that have moved or rebonded reach nearly or right across the cell, so that form may need its own periodic images. In HSE06 the far atoms' potential fits the model of charge +5, +4 and +3 poorly, so its correction is less sure.", "HSE06": 1.96, "HISS": 2.62, "TASK": 1.27, "r²SCAN": 1.21}, {"member": "0.7 Å into the amorphous HfO₂ from interface 1, amorphous HfO₂ under amorphous SiO₂ (at O71, which was bonded to one Hf and one Si)", "note": "In HSE06 these two charges are never the lowest together. In HSE06 these atoms have left their sites in the clean stack, by up to 2.1 Å: in charge +5 and +4, N226. The energies and levels of such a charge include that rearrangement. In a cell of twice the area, charge +2 relaxed to other bonds, which is part of its change there. In HSE06's charge +5, +4 and +3 the atoms that have moved or rebonded reach nearly or right across the cell, so that form may need its own periodic images. A cell of twice the area gave no check of it. In HSE06 the far atoms' potential fits the model of charge +5 poorly, so its correction is less sure. ", "HSE06": 1.63, "HISS": 2.27, "TASK": 0.93, "r²SCAN": 0.89}, {"member": "0.7 Å into the amorphous SiO₂ from interface 1, amorphous HfO₂ under amorphous SiO₂ (at O83, which was bonded to two Si and one Hf)", "HSE06": 1.72, "HISS": 2.33, "TASK": 0.99, "r²SCAN": 1.04}, {"member": "1.7 Å into the amorphous SiO₂ from interface 1, amorphous HfO₂ under amorphous SiO₂ (at O44, which was bonded to one Hf and one Si)", "note": "In HSE06 these two charges are never the lowest together. A cell of twice the area moves HSE06's energy of charge +1 by -0.44 eV, 0 by -0.50 eV and −1 by -0.49 eV, so the values aren't converged to better than that.", "HSE06": 1.6, "HISS": 2.16, "TASK": 0.91, "r²SCAN": 0.92}, {"member": "4.9 Å into the amorphous SiO₂ from interface 1, amorphous HfO₂ under amorphous SiO₂ (at O168, which was bonded to two Si)", "note": "In a cell of twice the area, charge +1 relaxed to other bonds, which is part of its change there.", "HSE06": 2.81, "HISS": 3.47, "TASK": 2.27, "r²SCAN": 2.1}], "agreement": {"margin": 0.05, "HISS against HSE06": {"on_each_member's_sign": {"agree": 8, "disagree": 0}, "on_each_pair's_order": {"agree": 27, "disagree": 0, "too_close_to_tell": 1}, "mean_difference": 0.638, "mean_absolute_difference_as_percent_of_the_mean_size": 32.7, "mean_absolute_difference_in_changes_between_members_as_percent_of_their_mean_size": 10.0}, "TASK against HSE06": {"on_each_member's_sign": {"agree": 8, "disagree": 0}, "on_each_pair's_order": {"agree": 27, "disagree": 0, "too_close_to_tell": 1}, "mean_difference": -0.679, "mean_absolute_difference_as_percent_of_the_mean_size": 34.8, "mean_absolute_difference_in_changes_between_members_as_percent_of_their_mean_size": 10.8}, "r²SCAN against HSE06": {"on_each_member's_sign": {"agree": 8, "disagree": 0}, "on_each_pair's_order": {"agree": 27, "disagree": 0, "too_close_to_tell": 1}, "mean_difference": -0.71, "mean_absolute_difference_as_percent_of_the_mean_size": 36.4, "mean_absolute_difference_in_changes_between_members_as_percent_of_their_mean_size": 6.5}}}, {"quantity": "the formation energy of charge +5, in eV, with atoms exchanged with their elements and the Fermi level at the valence edge of amorphous HfO₂", "methods_and_checks": ["Plane-wave PAW DFT, with waves that fade out about a cutoff of 510 eV and end at 561, the one k-point (¼, ¼, ¼) and 0.01 eV of Gaussian smearing. The meta-GGA r²SCAN and the screened hybrid HSE06 each relaxed all the atoms, at a fixed lattice. Each cell is a periodic stack of 200 to 350 atoms or so, and a charge's images are corrected for in a model of layered dielectrics. Each charge has the lowest form that a search found near that site with the charge kept at the defect. Where a level lies outside the stack's gap, one of its charges is only metastable, and may lie several eV over a form that gives its carrier to the bands. A layer's band edges are calculated apart, in the same functional on a k-mesh, and lined up by the potential at its inner atoms. They are the bulk material's, and lack a thin layer's confinement, though a monolayer's are those of the lone sheet. A crystal's have r²SCAN's shift from spin–orbit coupling, which nothing else has, and a glass's lie in the tails of its bands. Against 10 measured levels of dangling bonds at Si and SiC under SiO₂, HSE06 was 0.58 eV off on average (28% of the gap). That failed our check, as it did no better between like cases than predicting no change. On Si its +1/0 levels were on average 0.31 eV too low (28%), and its 0/−1 levels 0.13 eV too high (12%). On SiC those of a C adatom over a second-layer C, which may not be the measured centre, were 2.01 eV too high (62%). Against 46 measured levels of main-group defects in bulk crystals, placed in the middle of such stacks' channels, HSE06 gave a value for 43, and was 0.13 eV off on average (7% of the gap). That missed our marks, but beat predicting no change between like cases. Against 24 measured levels of transition metals placed likewise, HSE06 was 0.18 eV off on average (13% of the gap). That passed our check. Against 9 measured levels in insulators, which are less surely assigned, HSE06 gave a value for 7, and was 0.54 eV off on average (8% of the insulator's calculated gap), mostly too low. That missed our marks, but beat predicting no change between like cases. Against 36 measured valence offsets at insulators, HSE06 was 0.73 eV off on average (36% of their size), mostly too low. That missed our marks, but beat predicting no change between like cases. HSE06's isotropic hyperfine couplings were a median of 22% from 9 measured ones. That missed our marks, but beat predicting no change between like cases."], "members": [{"member": "5.5 Å into the amorphous HfO₂ from interface 1, amorphous HfO₂ under amorphous SiO₂ (at O189, which was bonded to three Hf)", "note": "In HSE06 these atoms have left their sites in the clean stack, by up to 1.8 Å: in charge +5, N226, Hf7 and O224; in charge +4, Hf7 and O224; in charge +3 and +2, O181. The energies and levels of such a charge include that rearrangement. In HSE06's charge +5 and +4 the stack has rebonded well beyond the defect, and an atom over 5 Å away has moved by over 1 Å. Its energy and levels include that rearrangement. In HSE06's charge +5 and +4 the atoms that have moved or rebonded reach nearly or right across the cell, so that form may need its own periodic images. A cell of twice the area gave no check of it. In HSE06 the far atoms' potential fits the model of charge +5 poorly, so its correction is less sure.", "HSE06": -4.04, "HISS": -6.29, "r²SCAN": -0.12}, {"member": "2.8 Å into the amorphous HfO₂ from interface 1, amorphous HfO₂ under amorphous SiO₂ (at O80, which was bonded to three Hf)", "note": "In HSE06 these atoms have left their sites in the clean stack, by up to 2.6 Å: in charge +5, N226; in charge +4 and +2, N226 and O79. The energies and levels of such a charge include that rearrangement. In charge +5 the atoms ended in different forms in HSE06 and r²SCAN, so part of their difference is one of structure. In HSE06's charge +5 and +3 the stack has rebonded well beyond the defect, and an atom over 5 Å away has moved by over 1 Å. Its energy and levels include that rearrangement. In HSE06's charge +5, +4 and +3 the atoms that have moved or rebonded reach nearly or right across the cell, so that form may need its own periodic images. ", "HSE06": -1.88, "HISS": -4.09, "r²SCAN": 2.33}, {"member": "1.9 Å into the amorphous HfO₂ from interface 1, amorphous HfO₂ under amorphous SiO₂ (at O114, which was bonded to four Hf)", "note": "In HSE06's charge +5 every held start rebonded, so that the defect left the site at which it was made, or spread into the glass. A level to a charge that stayed includes that rearrangement, which needn't be undone when the carrier returns. In r²SCAN charge +4 lies 0.48 eV lower, by its relaxation alone, once the defect has moved to a site nearby, which isn't counted here. In HSE06 these atoms have left their sites in the clean stack, by up to 1.8 Å: in charge +4, N226 and Hf36; in charge +3, Hf36. The energies and levels of such a charge include that rearrangement. In charge +5 and +3 the atoms ended in different forms in HSE06 and r²SCAN, so part of their difference is one of structure. A cell of twice the area moves HSE06's energy of charge +3 by +0.27 eV, so the values aren't converged to better than that. In a cell of twice the area, charge +5, +3 and +2 relaxed to other bonds, which is part of its change there. In HSE06 the far atoms' potential fits the model of charge +5 poorly, so its correction is less sure.", "HSE06": -1.06, "HISS": -3.03, "r²SCAN": 2.81}, {"member": "1.3 Å into the amorphous HfO₂ from interface 1, amorphous HfO₂ under amorphous SiO₂ (at O222, which was bonded to three Hf)", "note": "In HSE06 these atoms have left their sites in the clean stack, by up to 2.5 Å: in charge +5 and +4, Hf40 and O78; in charge +3, Hf40, O50 and O98; in charge +2 and +1, O50 and O98. The energies and levels of such a charge include that rearrangement. In charge +3 and +1 the atoms ended in different forms in HSE06 and r²SCAN, so part of their difference is one of structure. In HSE06's charge +5, +4, +2 and +1 the stack has rebonded well beyond the defect, and an atom over 5 Å away has moved by over 1 Å. Its energy and levels include that rearrangement. A cell of twice the area moves HSE06's energy of charge +1 by +0.54 eV, so the values aren't converged to better than that. In a cell of twice the area, charge +1 relaxed to other bonds, which is part of its change there. In HSE06's charge +5 and +4 the atoms that have moved or rebonded reach nearly or right across the cell, so that form may need its own periodic images. In HSE06 the far atoms' potential fits the model of charge +5, +4 and +3 poorly, so its correction is less sure.", "HSE06": -4.92, "HISS": -7.19, "r²SCAN": -0.65}, {"member": "0.7 Å into the amorphous HfO₂ from interface 1, amorphous HfO₂ under amorphous SiO₂ (at O71, which was bonded to one Hf and one Si)", "note": "In HSE06 these atoms have left their sites in the clean stack, by up to 2.1 Å: in charge +5 and +4, N226. The energies and levels of such a charge include that rearrangement. In a cell of twice the area, charge +2 relaxed to other bonds, which is part of its change there. In HSE06's charge +5, +4 and +3 the atoms that have moved or rebonded reach nearly or right across the cell, so that form may need its own periodic images. A cell of twice the area gave no check of it. In HSE06 the far atoms' potential fits the model of charge +5 poorly, so its correction is less sure. ", "HSE06": 1.8, "HISS": -0.35}], "agreement": {"margin": 0.05, "all methods": {"on_each_member's_sign": {"agree": 2, "disagree": 3}, "on_each_pair's_order": {"agree": 10, "disagree": 0}}, "HISS against HSE06": {"on_each_member's_sign": {"agree": 4, "disagree": 1}, "on_each_pair's_order": {"agree": 10, "disagree": 0}, "mean_difference": -2.17, "mean_absolute_difference_as_percent_of_the_mean_size": 79.2, "mean_absolute_difference_in_changes_between_members_as_percent_of_their_mean_size": 4.3}, "r²SCAN against HSE06": {"on_each_member's_sign": {"agree": 2, "disagree": 2}, "on_each_pair's_order": {"agree": 6, "disagree": 0}, "mean_difference": 4.07, "mean_absolute_difference_as_percent_of_the_mean_size": 136.7, "mean_absolute_difference_in_changes_between_members_as_percent_of_their_mean_size": 10.8}}}, {"quantity": "the formation energy of charge +4, in eV, with atoms exchanged with their elements and the Fermi level at the valence edge of amorphous HfO₂", "methods_and_checks": ["Plane-wave PAW DFT, with waves that fade out about a cutoff of 510 eV and end at 561, the one k-point (¼, ¼, ¼) and 0.01 eV of Gaussian smearing. The meta-GGA r²SCAN and the screened hybrid HSE06 each relaxed all the atoms, at a fixed lattice. Each cell is a periodic stack of 200 to 350 atoms or so, and a charge's images are corrected for in a model of layered dielectrics. Each charge has the lowest form that a search found near that site with the charge kept at the defect. Where a level lies outside the stack's gap, one of its charges is only metastable, and may lie several eV over a form that gives its carrier to the bands. A layer's band edges are calculated apart, in the same functional on a k-mesh, and lined up by the potential at its inner atoms. They are the bulk material's, and lack a thin layer's confinement, though a monolayer's are those of the lone sheet. A crystal's have r²SCAN's shift from spin–orbit coupling, which nothing else has, and a glass's lie in the tails of its bands. Against 10 measured levels of dangling bonds at Si and SiC under SiO₂, HSE06 was 0.58 eV off on average (28% of the gap). That failed our check, as it did no better between like cases than predicting no change. On Si its +1/0 levels were on average 0.31 eV too low (28%), and its 0/−1 levels 0.13 eV too high (12%). On SiC those of a C adatom over a second-layer C, which may not be the measured centre, were 2.01 eV too high (62%). Against 46 measured levels of main-group defects in bulk crystals, placed in the middle of such stacks' channels, HSE06 gave a value for 43, and was 0.13 eV off on average (7% of the gap). That missed our marks, but beat predicting no change between like cases. Against 24 measured levels of transition metals placed likewise, HSE06 was 0.18 eV off on average (13% of the gap). That passed our check. Against 9 measured levels in insulators, which are less surely assigned, HSE06 gave a value for 7, and was 0.54 eV off on average (8% of the insulator's calculated gap), mostly too low. That missed our marks, but beat predicting no change between like cases. Against 36 measured valence offsets at insulators, HSE06 was 0.73 eV off on average (36% of their size), mostly too low. That missed our marks, but beat predicting no change between like cases. HSE06's isotropic hyperfine couplings were a median of 22% from 9 measured ones. That missed our marks, but beat predicting no change between like cases."], "members": [{"member": "5.5 Å into the amorphous HfO₂ from interface 1, amorphous HfO₂ under amorphous SiO₂ (at O189, which was bonded to three Hf)", "note": "In HSE06 these atoms have left their sites in the clean stack, by up to 1.8 Å: in charge +5, N226, Hf7 and O224; in charge +4, Hf7 and O224; in charge +3 and +2, O181. The energies and levels of such a charge include that rearrangement. In HSE06's charge +5 and +4 the stack has rebonded well beyond the defect, and an atom over 5 Å away has moved by over 1 Å. Its energy and levels include that rearrangement. In HSE06's charge +5 and +4 the atoms that have moved or rebonded reach nearly or right across the cell, so that form may need its own periodic images. A cell of twice the area gave no check of it. In HSE06 the far atoms' potential fits the model of charge +5 poorly, so its correction is less sure.", "HSE06": -2.8, "HISS": -4.67, "r²SCAN": 0.44}, {"member": "2.8 Å into the amorphous HfO₂ from interface 1, amorphous HfO₂ under amorphous SiO₂ (at O80, which was bonded to three Hf)", "note": "In HSE06 these atoms have left their sites in the clean stack, by up to 2.6 Å: in charge +5, N226; in charge +4 and +2, N226 and O79. The energies and levels of such a charge include that rearrangement. In charge +5 the atoms ended in different forms in HSE06 and r²SCAN, so part of their difference is one of structure. In HSE06's charge +5 and +3 the stack has rebonded well beyond the defect, and an atom over 5 Å away has moved by over 1 Å. Its energy and levels include that rearrangement. In HSE06's charge +5, +4 and +3 the atoms that have moved or rebonded reach nearly or right across the cell, so that form may need its own periodic images. ", "HSE06": -1.15, "HISS": -3.04, "r²SCAN": 2.23}, {"member": "1.9 Å into the amorphous HfO₂ from interface 1, amorphous HfO₂ under amorphous SiO₂ (at O114, which was bonded to four Hf)", "note": "In HSE06's charge +5 every held start rebonded, so that the defect left the site at which it was made, or spread into the glass. A level to a charge that stayed includes that rearrangement, which needn't be undone when the carrier returns. In r²SCAN charge +4 lies 0.48 eV lower, by its relaxation alone, once the defect has moved to a site nearby, which isn't counted here. In HSE06 these atoms have left their sites in the clean stack, by up to 1.8 Å: in charge +4, N226 and Hf36; in charge +3, Hf36. The energies and levels of such a charge include that rearrangement. In charge +5 and +3 the atoms ended in different forms in HSE06 and r²SCAN, so part of their difference is one of structure. A cell of twice the area moves HSE06's energy of charge +3 by +0.27 eV, so the values aren't converged to better than that. In a cell of twice the area, charge +5, +3 and +2 relaxed to other bonds, which is part of its change there. In HSE06 the far atoms' potential fits the model of charge +5 poorly, so its correction is less sure.", "HSE06": -0.47, "HISS": -2.16, "r²SCAN": 2.78}, {"member": "1.3 Å into the amorphous HfO₂ from interface 1, amorphous HfO₂ under amorphous SiO₂ (at O222, which was bonded to three Hf)", "note": "In HSE06 these atoms have left their sites in the clean stack, by up to 2.5 Å: in charge +5 and +4, Hf40 and O78; in charge +3, Hf40, O50 and O98; in charge +2 and +1, O50 and O98. The energies and levels of such a charge include that rearrangement. In charge +3 and +1 the atoms ended in different forms in HSE06 and r²SCAN, so part of their difference is one of structure. In HSE06's charge +5, +4, +2 and +1 the stack has rebonded well beyond the defect, and an atom over 5 Å away has moved by over 1 Å. Its energy and levels include that rearrangement. A cell of twice the area moves HSE06's energy of charge +1 by +0.54 eV, so the values aren't converged to better than that. In a cell of twice the area, charge +1 relaxed to other bonds, which is part of its change there. In HSE06's charge +5 and +4 the atoms that have moved or rebonded reach nearly or right across the cell, so that form may need its own periodic images. In HSE06 the far atoms' potential fits the model of charge +5, +4 and +3 poorly, so its correction is less sure.", "HSE06": -3.1, "HISS": -4.97, "r²SCAN": 0.31}, {"member": "0.7 Å into the amorphous HfO₂ from interface 1, amorphous HfO₂ under amorphous SiO₂ (at O71, which was bonded to one Hf and one Si)", "note": "In HSE06 these atoms have left their sites in the clean stack, by up to 2.1 Å: in charge +5 and +4, N226. The energies and levels of such a charge include that rearrangement. In a cell of twice the area, charge +2 relaxed to other bonds, which is part of its change there. In HSE06's charge +5, +4 and +3 the atoms that have moved or rebonded reach nearly or right across the cell, so that form may need its own periodic images. A cell of twice the area gave no check of it. In HSE06 the far atoms' potential fits the model of charge +5 poorly, so its correction is less sure. ", "HSE06": 2.33, "HISS": 0.59}], "agreement": {"margin": 0.05, "all methods": {"on_each_member's_sign": {"agree": 1, "disagree": 4}, "on_each_pair's_order": {"agree": 10, "disagree": 0}}, "HISS against HSE06": {"on_each_member's_sign": {"agree": 5, "disagree": 0}, "on_each_pair's_order": {"agree": 10, "disagree": 0}, "mean_difference": -1.81, "mean_absolute_difference_as_percent_of_the_mean_size": 92.0, "mean_absolute_difference_in_changes_between_members_as_percent_of_their_mean_size": 4.0}, "r²SCAN against HSE06": {"on_each_member's_sign": {"agree": 0, "disagree": 4}, "on_each_pair's_order": {"agree": 6, "disagree": 0}, "mean_difference": 3.32, "mean_absolute_difference_as_percent_of_the_mean_size": 176.6, "mean_absolute_difference_in_changes_between_members_as_percent_of_their_mean_size": 6.7}}}, {"quantity": "the formation energy of charge +3, in eV, with atoms exchanged with their elements and the Fermi level at the valence edge of amorphous HfO₂", "methods_and_checks": ["Plane-wave PAW DFT, with waves that fade out about a cutoff of 510 eV and end at 561, the one k-point (¼, ¼, ¼) and 0.01 eV of Gaussian smearing. The meta-GGA r²SCAN and the screened hybrid HSE06 each relaxed all the atoms, at a fixed lattice. Each cell is a periodic stack of 200 to 350 atoms or so, and a charge's images are corrected for in a model of layered dielectrics. Each charge has the lowest form that a search found near that site with the charge kept at the defect. Where a level lies outside the stack's gap, one of its charges is only metastable, and may lie several eV over a form that gives its carrier to the bands. A layer's band edges are calculated apart, in the same functional on a k-mesh, and lined up by the potential at its inner atoms. They are the bulk material's, and lack a thin layer's confinement, though a monolayer's are those of the lone sheet. A crystal's have r²SCAN's shift from spin–orbit coupling, which nothing else has, and a glass's lie in the tails of its bands. Against 10 measured levels of dangling bonds at Si and SiC under SiO₂, HSE06 was 0.58 eV off on average (28% of the gap). That failed our check, as it did no better between like cases than predicting no change. On Si its +1/0 levels were on average 0.31 eV too low (28%), and its 0/−1 levels 0.13 eV too high (12%). On SiC those of a C adatom over a second-layer C, which may not be the measured centre, were 2.01 eV too high (62%). Against 46 measured levels of main-group defects in bulk crystals, placed in the middle of such stacks' channels, HSE06 gave a value for 43, and was 0.13 eV off on average (7% of the gap). That missed our marks, but beat predicting no change between like cases. Against 24 measured levels of transition metals placed likewise, HSE06 was 0.18 eV off on average (13% of the gap). That passed our check. Against 9 measured levels in insulators, which are less surely assigned, HSE06 gave a value for 7, and was 0.54 eV off on average (8% of the insulator's calculated gap), mostly too low. That missed our marks, but beat predicting no change between like cases. Against 36 measured valence offsets at insulators, HSE06 was 0.73 eV off on average (36% of their size), mostly too low. That missed our marks, but beat predicting no change between like cases. HSE06's isotropic hyperfine couplings were a median of 22% from 9 measured ones. That missed our marks, but beat predicting no change between like cases."], "members": [{"member": "5.5 Å into the amorphous HfO₂ from interface 1, amorphous HfO₂ under amorphous SiO₂ (at O189, which was bonded to three Hf)", "note": "In HSE06 these atoms have left their sites in the clean stack, by up to 1.8 Å: in charge +5, N226, Hf7 and O224; in charge +4, Hf7 and O224; in charge +3 and +2, O181. The energies and levels of such a charge include that rearrangement. In HSE06's charge +5 and +4 the stack has rebonded well beyond the defect, and an atom over 5 Å away has moved by over 1 Å. Its energy and levels include that rearrangement. In HSE06's charge +5 and +4 the atoms that have moved or rebonded reach nearly or right across the cell, so that form may need its own periodic images. A cell of twice the area gave no check of it. In HSE06 the far atoms' potential fits the model of charge +5 poorly, so its correction is less sure.", "HISS": -2.06, "r²SCAN": 1.74}, {"member": "2.8 Å into the amorphous HfO₂ from interface 1, amorphous HfO₂ under amorphous SiO₂ (at O80, which was bonded to three Hf)", "note": "In HSE06 these atoms have left their sites in the clean stack, by up to 2.6 Å: in charge +5, N226; in charge +4 and +2, N226 and O79. The energies and levels of such a charge include that rearrangement. In charge +5 the atoms ended in different forms in HSE06 and r²SCAN, so part of their difference is one of structure. In HSE06's charge +5 and +3 the stack has rebonded well beyond the defect, and an atom over 5 Å away has moved by over 1 Å. Its energy and levels include that rearrangement. In HSE06's charge +5, +4 and +3 the atoms that have moved or rebonded reach nearly or right across the cell, so that form may need its own periodic images. ", "HSE06": 0.28, "HISS": -0.98, "r²SCAN": 2.87}, {"member": "1.9 Å into the amorphous HfO₂ from interface 1, amorphous HfO₂ under amorphous SiO₂ (at O114, which was bonded to four Hf)", "note": "In HSE06's charge +5 every held start rebonded, so that the defect left the site at which it was made, or spread into the glass. A level to a charge that stayed includes that rearrangement, which needn't be undone when the carrier returns. In r²SCAN charge +4 lies 0.48 eV lower, by its relaxation alone, once the defect has moved to a site nearby, which isn't counted here. In HSE06 these atoms have left their sites in the clean stack, by up to 1.8 Å: in charge +4, N226 and Hf36; in charge +3, Hf36. The energies and levels of such a charge include that rearrangement. In charge +5 and +3 the atoms ended in different forms in HSE06 and r²SCAN, so part of their difference is one of structure. A cell of twice the area moves HSE06's energy of charge +3 by +0.27 eV, so the values aren't converged to better than that. In a cell of twice the area, charge +5, +3 and +2 relaxed to other bonds, which is part of its change there. In HSE06 the far atoms' potential fits the model of charge +5 poorly, so its correction is less sure.", "HSE06": 0.78, "HISS": -0.47, "r²SCAN": 3.19}, {"member": "1.3 Å into the amorphous HfO₂ from interface 1, amorphous HfO₂ under amorphous SiO₂ (at O222, which was bonded to three Hf)", "note": "In HSE06 these atoms have left their sites in the clean stack, by up to 2.5 Å: in charge +5 and +4, Hf40 and O78; in charge +3, Hf40, O50 and O98; in charge +2 and +1, O50 and O98. The energies and levels of such a charge include that rearrangement. In charge +3 and +1 the atoms ended in different forms in HSE06 and r²SCAN, so part of their difference is one of structure. In HSE06's charge +5, +4, +2 and +1 the stack has rebonded well beyond the defect, and an atom over 5 Å away has moved by over 1 Å. Its energy and levels include that rearrangement. A cell of twice the area moves HSE06's energy of charge +1 by +0.54 eV, so the values aren't converged to better than that. In a cell of twice the area, charge +1 relaxed to other bonds, which is part of its change there. In HSE06's charge +5 and +4 the atoms that have moved or rebonded reach nearly or right across the cell, so that form may need its own periodic images. In HSE06 the far atoms' potential fits the model of charge +5, +4 and +3 poorly, so its correction is less sure.", "HSE06": -0.49, "HISS": -1.77, "r²SCAN": 1.93}, {"member": "0.7 Å into the amorphous HfO₂ from interface 1, amorphous HfO₂ under amorphous SiO₂ (at O71, which was bonded to one Hf and one Si)", "note": "In HSE06 these atoms have left their sites in the clean stack, by up to 2.1 Å: in charge +5 and +4, N226. The energies and levels of such a charge include that rearrangement. In a cell of twice the area, charge +2 relaxed to other bonds, which is part of its change there. In HSE06's charge +5, +4 and +3 the atoms that have moved or rebonded reach nearly or right across the cell, so that form may need its own periodic images. A cell of twice the area gave no check of it. In HSE06 the far atoms' potential fits the model of charge +5 poorly, so its correction is less sure. ", "HSE06": 3.23, "HISS": 2.24}]}, {"quantity": "the formation energy of charge +2, in eV, with atoms exchanged with their elements and the Fermi level at the valence edge of amorphous HfO₂", "methods_and_checks": ["Plane-wave PAW DFT, with waves that fade out about a cutoff of 510 eV and end at 561, the one k-point (¼, ¼, ¼) and 0.01 eV of Gaussian smearing. The meta-GGA r²SCAN and the screened hybrid HSE06 each relaxed all the atoms, at a fixed lattice. Each cell is a periodic stack of 200 to 350 atoms or so, and a charge's images are corrected for in a model of layered dielectrics. Each charge has the lowest form that a search found near that site with the charge kept at the defect. Where a level lies outside the stack's gap, one of its charges is only metastable, and may lie several eV over a form that gives its carrier to the bands. A layer's band edges are calculated apart, in the same functional on a k-mesh, and lined up by the potential at its inner atoms. They are the bulk material's, and lack a thin layer's confinement, though a monolayer's are those of the lone sheet. A crystal's have r²SCAN's shift from spin–orbit coupling, which nothing else has, and a glass's lie in the tails of its bands. Against 10 measured levels of dangling bonds at Si and SiC under SiO₂, HSE06 was 0.58 eV off on average (28% of the gap). That failed our check, as it did no better between like cases than predicting no change. On Si its +1/0 levels were on average 0.31 eV too low (28%), and its 0/−1 levels 0.13 eV too high (12%). On SiC those of a C adatom over a second-layer C, which may not be the measured centre, were 2.01 eV too high (62%). Against 46 measured levels of main-group defects in bulk crystals, placed in the middle of such stacks' channels, HSE06 gave a value for 43, and was 0.13 eV off on average (7% of the gap). That missed our marks, but beat predicting no change between like cases. Against 24 measured levels of transition metals placed likewise, HSE06 was 0.18 eV off on average (13% of the gap). That passed our check. Against 9 measured levels in insulators, which are less surely assigned, HSE06 gave a value for 7, and was 0.54 eV off on average (8% of the insulator's calculated gap), mostly too low. That missed our marks, but beat predicting no change between like cases. Against 36 measured valence offsets at insulators, HSE06 was 0.73 eV off on average (36% of their size), mostly too low. That missed our marks, but beat predicting no change between like cases. HSE06's isotropic hyperfine couplings were a median of 22% from 9 measured ones. That missed our marks, but beat predicting no change between like cases."], "members": [{"member": "5.5 Å into the amorphous HfO₂ from interface 1, amorphous HfO₂ under amorphous SiO₂ (at O189, which was bonded to three Hf)", "note": "In HSE06 these atoms have left their sites in the clean stack, by up to 1.8 Å: in charge +5, N226, Hf7 and O224; in charge +4, Hf7 and O224; in charge +3 and +2, O181. The energies and levels of such a charge include that rearrangement. In HSE06's charge +5 and +4 the stack has rebonded well beyond the defect, and an atom over 5 Å away has moved by over 1 Å. Its energy and levels include that rearrangement. In HSE06's charge +5 and +4 the atoms that have moved or rebonded reach nearly or right across the cell, so that form may need its own periodic images. A cell of twice the area gave no check of it. In HSE06 the far atoms' potential fits the model of charge +5 poorly, so its correction is less sure.", "HSE06": 1.23, "HISS": 0.41, "r²SCAN": 2.92}, {"member": "2.8 Å into the amorphous HfO₂ from interface 1, amorphous HfO₂ under amorphous SiO₂ (at O80, which was bonded to three Hf)", "note": "In HSE06 these atoms have left their sites in the clean stack, by up to 2.6 Å: in charge +5, N226; in charge +4 and +2, N226 and O79. The energies and levels of such a charge include that rearrangement. In charge +5 the atoms ended in different forms in HSE06 and r²SCAN, so part of their difference is one of structure. In HSE06's charge +5 and +3 the stack has rebonded well beyond the defect, and an atom over 5 Å away has moved by over 1 Å. Its energy and levels include that rearrangement. In HSE06's charge +5, +4 and +3 the atoms that have moved or rebonded reach nearly or right across the cell, so that form may need its own periodic images. ", "HSE06": 1.67, "HISS": 0.87, "r²SCAN": 3.29}, {"member": "1.9 Å into the amorphous HfO₂ from interface 1, amorphous HfO₂ under amorphous SiO₂ (at O114, which was bonded to four Hf)", "note": "In HSE06's charge +5 every held start rebonded, so that the defect left the site at which it was made, or spread into the glass. A level to a charge that stayed includes that rearrangement, which needn't be undone when the carrier returns. In r²SCAN charge +4 lies 0.48 eV lower, by its relaxation alone, once the defect has moved to a site nearby, which isn't counted here. In HSE06 these atoms have left their sites in the clean stack, by up to 1.8 Å: in charge +4, N226 and Hf36; in charge +3, Hf36. The energies and levels of such a charge include that rearrangement. In charge +5 and +3 the atoms ended in different forms in HSE06 and r²SCAN, so part of their difference is one of structure. A cell of twice the area moves HSE06's energy of charge +3 by +0.27 eV, so the values aren't converged to better than that. In a cell of twice the area, charge +5, +3 and +2 relaxed to other bonds, which is part of its change there. In HSE06 the far atoms' potential fits the model of charge +5 poorly, so its correction is less sure.", "HSE06": 2.18, "HISS": 1.36, "r²SCAN": 3.83}, {"member": "1.3 Å into the amorphous HfO₂ from interface 1, amorphous HfO₂ under amorphous SiO₂ (at O222, which was bonded to three Hf)", "note": "In HSE06 these atoms have left their sites in the clean stack, by up to 2.5 Å: in charge +5 and +4, Hf40 and O78; in charge +3, Hf40, O50 and O98; in charge +2 and +1, O50 and O98. The energies and levels of such a charge include that rearrangement. In charge +3 and +1 the atoms ended in different forms in HSE06 and r²SCAN, so part of their difference is one of structure. In HSE06's charge +5, +4, +2 and +1 the stack has rebonded well beyond the defect, and an atom over 5 Å away has moved by over 1 Å. Its energy and levels include that rearrangement. A cell of twice the area moves HSE06's energy of charge +1 by +0.54 eV, so the values aren't converged to better than that. In a cell of twice the area, charge +1 relaxed to other bonds, which is part of its change there. In HSE06's charge +5 and +4 the atoms that have moved or rebonded reach nearly or right across the cell, so that form may need its own periodic images. In HSE06 the far atoms' potential fits the model of charge +5, +4 and +3 poorly, so its correction is less sure.", "HSE06": 0.78, "HISS": -0.01, "r²SCAN": 2.47}, {"member": "0.7 Å into the amorphous HfO₂ from interface 1, amorphous HfO₂ under amorphous SiO₂ (at O71, which was bonded to one Hf and one Si)", "note": "In HSE06 these atoms have left their sites in the clean stack, by up to 2.1 Å: in charge +5 and +4, N226. The energies and levels of such a charge include that rearrangement. In a cell of twice the area, charge +2 relaxed to other bonds, which is part of its change there. In HSE06's charge +5, +4 and +3 the atoms that have moved or rebonded reach nearly or right across the cell, so that form may need its own periodic images. A cell of twice the area gave no check of it. In HSE06 the far atoms' potential fits the model of charge +5 poorly, so its correction is less sure. ", "HSE06": 2.87, "HISS": 2.09, "r²SCAN": 4.54}], "agreement": {"margin": 0.05, "all methods": {"on_each_member's_sign": {"agree": 4, "disagree": 0, "too_close_to_tell": 1}, "on_each_pair's_order": {"agree": 10, "disagree": 0}}, "HISS against HSE06": {"on_each_member's_sign": {"agree": 4, "disagree": 0, "too_close_to_tell": 1}, "on_each_pair's_order": {"agree": 10, "disagree": 0}, "mean_difference": -0.802, "mean_absolute_difference_as_percent_of_the_mean_size": 45.9, "mean_absolute_difference_in_changes_between_members_as_percent_of_their_mean_size": 2.1}, "r²SCAN against HSE06": {"on_each_member's_sign": {"agree": 5, "disagree": 0}, "on_each_pair's_order": {"agree": 10, "disagree": 0}, "mean_difference": 1.66, "mean_absolute_difference_as_percent_of_the_mean_size": 95.3, "mean_absolute_difference_in_changes_between_members_as_percent_of_their_mean_size": 3.5}}}, {"quantity": "the formation energy of charge +1, in eV, with atoms exchanged with their elements and the Fermi level at the valence edge of amorphous HfO₂", "methods_and_checks": ["Plane-wave PAW DFT, with waves that fade out about a cutoff of 510 eV and end at 561, the one k-point (¼, ¼, ¼) and 0.01 eV of Gaussian smearing. The meta-GGA r²SCAN and the screened hybrid HSE06 each relaxed all the atoms, at a fixed lattice. Each cell is a periodic stack of 200 to 350 atoms or so, and a charge's images are corrected for in a model of layered dielectrics. Each charge has the lowest form that a search found near that site with the charge kept at the defect. Where a level lies outside the stack's gap, one of its charges is only metastable, and may lie several eV over a form that gives its carrier to the bands. A layer's band edges are calculated apart, in the same functional on a k-mesh, and lined up by the potential at its inner atoms. They are the bulk material's, and lack a thin layer's confinement, though a monolayer's are those of the lone sheet. A crystal's have r²SCAN's shift from spin–orbit coupling, which nothing else has, and a glass's lie in the tails of its bands. Against 10 measured levels of dangling bonds at Si and SiC under SiO₂, HSE06 was 0.58 eV off on average (28% of the gap). That failed our check, as it did no better between like cases than predicting no change. On Si its +1/0 levels were on average 0.31 eV too low (28%), and its 0/−1 levels 0.13 eV too high (12%). On SiC those of a C adatom over a second-layer C, which may not be the measured centre, were 2.01 eV too high (62%). Against 46 measured levels of main-group defects in bulk crystals, placed in the middle of such stacks' channels, HSE06 gave a value for 43, and was 0.13 eV off on average (7% of the gap). That missed our marks, but beat predicting no change between like cases. Against 24 measured levels of transition metals placed likewise, HSE06 was 0.18 eV off on average (13% of the gap). That passed our check. Against 9 measured levels in insulators, which are less surely assigned, HSE06 gave a value for 7, and was 0.54 eV off on average (8% of the insulator's calculated gap), mostly too low. That missed our marks, but beat predicting no change between like cases. Against 36 measured valence offsets at insulators, HSE06 was 0.73 eV off on average (36% of their size), mostly too low. That missed our marks, but beat predicting no change between like cases. HSE06's isotropic hyperfine couplings were a median of 22% from 9 measured ones. That missed our marks, but beat predicting no change between like cases."], "members": [{"member": "5.5 Å into the amorphous HfO₂ from interface 1, amorphous HfO₂ under amorphous SiO₂ (at O189, which was bonded to three Hf)", "note": "In HSE06 these atoms have left their sites in the clean stack, by up to 1.8 Å: in charge +5, N226, Hf7 and O224; in charge +4, Hf7 and O224; in charge +3 and +2, O181. The energies and levels of such a charge include that rearrangement. In HSE06's charge +5 and +4 the stack has rebonded well beyond the defect, and an atom over 5 Å away has moved by over 1 Å. Its energy and levels include that rearrangement. In HSE06's charge +5 and +4 the atoms that have moved or rebonded reach nearly or right across the cell, so that form may need its own periodic images. A cell of twice the area gave no check of it. In HSE06 the far atoms' potential fits the model of charge +5 poorly, so its correction is less sure.", "HSE06": 3.49, "HISS": 3.2, "r²SCAN": 4.34}, {"member": "2.8 Å into the amorphous HfO₂ from interface 1, amorphous HfO₂ under amorphous SiO₂ (at O80, which was bonded to three Hf)", "note": "In HSE06 these atoms have left their sites in the clean stack, by up to 2.6 Å: in charge +5, N226; in charge +4 and +2, N226 and O79. The energies and levels of such a charge include that rearrangement. In charge +5 the atoms ended in different forms in HSE06 and r²SCAN, so part of their difference is one of structure. In HSE06's charge +5 and +3 the stack has rebonded well beyond the defect, and an atom over 5 Å away has moved by over 1 Å. Its energy and levels include that rearrangement. In HSE06's charge +5, +4 and +3 the atoms that have moved or rebonded reach nearly or right across the cell, so that form may need its own periodic images. ", "HSE06": 3.04, "HISS": 2.74, "r²SCAN": 3.91}, {"member": "1.9 Å into the amorphous HfO₂ from interface 1, amorphous HfO₂ under amorphous SiO₂ (at O114, which was bonded to four Hf)", "note": "In HSE06's charge +5 every held start rebonded, so that the defect left the site at which it was made, or spread into the glass. A level to a charge that stayed includes that rearrangement, which needn't be undone when the carrier returns. In r²SCAN charge +4 lies 0.48 eV lower, by its relaxation alone, once the defect has moved to a site nearby, which isn't counted here. In HSE06 these atoms have left their sites in the clean stack, by up to 1.8 Å: in charge +4, N226 and Hf36; in charge +3, Hf36. The energies and levels of such a charge include that rearrangement. In charge +5 and +3 the atoms ended in different forms in HSE06 and r²SCAN, so part of their difference is one of structure. A cell of twice the area moves HSE06's energy of charge +3 by +0.27 eV, so the values aren't converged to better than that. In a cell of twice the area, charge +5, +3 and +2 relaxed to other bonds, which is part of its change there. In HSE06 the far atoms' potential fits the model of charge +5 poorly, so its correction is less sure.", "HSE06": 3.57, "HISS": 3.38, "r²SCAN": 4.56}, {"member": "1.3 Å into the amorphous HfO₂ from interface 1, amorphous HfO₂ under amorphous SiO₂ (at O222, which was bonded to three Hf)", "note": "In HSE06 these atoms have left their sites in the clean stack, by up to 2.5 Å: in charge +5 and +4, Hf40 and O78; in charge +3, Hf40, O50 and O98; in charge +2 and +1, O50 and O98. The energies and levels of such a charge include that rearrangement. In charge +3 and +1 the atoms ended in different forms in HSE06 and r²SCAN, so part of their difference is one of structure. In HSE06's charge +5, +4, +2 and +1 the stack has rebonded well beyond the defect, and an atom over 5 Å away has moved by over 1 Å. Its energy and levels include that rearrangement. A cell of twice the area moves HSE06's energy of charge +1 by +0.54 eV, so the values aren't converged to better than that. In a cell of twice the area, charge +1 relaxed to other bonds, which is part of its change there. In HSE06's charge +5 and +4 the atoms that have moved or rebonded reach nearly or right across the cell, so that form may need its own periodic images. In HSE06 the far atoms' potential fits the model of charge +5, +4 and +3 poorly, so its correction is less sure.", "HSE06": 3.29, "HISS": 3.08, "r²SCAN": 4.19}, {"member": "0.7 Å into the amorphous HfO₂ from interface 1, amorphous HfO₂ under amorphous SiO₂ (at O71, which was bonded to one Hf and one Si)", "note": "In HSE06 these atoms have left their sites in the clean stack, by up to 2.1 Å: in charge +5 and +4, N226. The energies and levels of such a charge include that rearrangement. In a cell of twice the area, charge +2 relaxed to other bonds, which is part of its change there. In HSE06's charge +5, +4 and +3 the atoms that have moved or rebonded reach nearly or right across the cell, so that form may need its own periodic images. A cell of twice the area gave no check of it. In HSE06 the far atoms' potential fits the model of charge +5 poorly, so its correction is less sure. ", "HSE06": 3.8, "HISS": 3.53, "r²SCAN": 4.7}, {"member": "0.7 Å into the amorphous SiO₂ from interface 1, amorphous HfO₂ under amorphous SiO₂ (at O83, which was bonded to two Si and one Hf)", "HSE06": 4.29, "HISS": 4.15}, {"member": "1.7 Å into the amorphous SiO₂ from interface 1, amorphous HfO₂ under amorphous SiO₂ (at O44, which was bonded to one Hf and one Si)", "note": "A cell of twice the area moves HSE06's energy of charge +1 by -0.44 eV, 0 by -0.50 eV and −1 by -0.49 eV, so the values aren't converged to better than that.", "HSE06": 2.78, "HISS": 2.52, "r²SCAN": 3.71}, {"member": "4.9 Å into the amorphous SiO₂ from interface 1, amorphous HfO₂ under amorphous SiO₂ (at O168, which was bonded to two Si)", "note": "In a cell of twice the area, charge +1 relaxed to other bonds, which is part of its change there.", "HSE06": 3.75, "HISS": 3.49, "r²SCAN": 4.63}], "agreement": {"margin": 0.05, "all methods": {"on_each_member's_sign": {"agree": 8, "disagree": 0}, "on_each_pair's_order": {"agree": 27, "disagree": 0, "too_close_to_tell": 1}}, "HISS against HSE06": {"on_each_member's_sign": {"agree": 8, "disagree": 0}, "on_each_pair's_order": {"agree": 27, "disagree": 0, "too_close_to_tell": 1}, "mean_difference": -0.24, "mean_absolute_difference_as_percent_of_the_mean_size": 6.9, "mean_absolute_difference_in_changes_between_members_as_percent_of_their_mean_size": 11.4}, "r²SCAN against HSE06": {"on_each_member's_sign": {"agree": 7, "disagree": 0}, "on_each_pair's_order": {"agree": 20, "disagree": 0, "too_close_to_tell": 1}, "mean_difference": 0.903, "mean_absolute_difference_as_percent_of_the_mean_size": 26.6, "mean_absolute_difference_in_changes_between_members_as_percent_of_their_mean_size": 11.8}}}, {"quantity": "the formation energy of charge 0, in eV, with atoms exchanged with their elements", "methods_and_checks": ["Plane-wave PAW DFT, with waves that fade out about a cutoff of 510 eV and end at 561, the one k-point (¼, ¼, ¼) and 0.01 eV of Gaussian smearing. The meta-GGA r²SCAN and the screened hybrid HSE06 each relaxed all the atoms, at a fixed lattice. Each cell is a periodic stack of 200 to 350 atoms or so, and a charge's images are corrected for in a model of layered dielectrics. Each charge has the lowest form that a search found near that site with the charge kept at the defect. Where a level lies outside the stack's gap, one of its charges is only metastable, and may lie several eV over a form that gives its carrier to the bands. A layer's band edges are calculated apart, in the same functional on a k-mesh, and lined up by the potential at its inner atoms. They are the bulk material's, and lack a thin layer's confinement, though a monolayer's are those of the lone sheet. A crystal's have r²SCAN's shift from spin–orbit coupling, which nothing else has, and a glass's lie in the tails of its bands. Against 10 measured levels of dangling bonds at Si and SiC under SiO₂, HSE06 was 0.58 eV off on average (28% of the gap). That failed our check, as it did no better between like cases than predicting no change. On Si its +1/0 levels were on average 0.31 eV too low (28%), and its 0/−1 levels 0.13 eV too high (12%). On SiC those of a C adatom over a second-layer C, which may not be the measured centre, were 2.01 eV too high (62%). Against 46 measured levels of main-group defects in bulk crystals, placed in the middle of such stacks' channels, HSE06 gave a value for 43, and was 0.13 eV off on average (7% of the gap). That missed our marks, but beat predicting no change between like cases. Against 24 measured levels of transition metals placed likewise, HSE06 was 0.18 eV off on average (13% of the gap). That passed our check. Against 9 measured levels in insulators, which are less surely assigned, HSE06 gave a value for 7, and was 0.54 eV off on average (8% of the insulator's calculated gap), mostly too low. That missed our marks, but beat predicting no change between like cases. Against 36 measured valence offsets at insulators, HSE06 was 0.73 eV off on average (36% of their size), mostly too low. That missed our marks, but beat predicting no change between like cases. HSE06's isotropic hyperfine couplings were a median of 22% from 9 measured ones. That missed our marks, but beat predicting no change between like cases."], "members": [{"member": "5.5 Å into the amorphous HfO₂ from interface 1, amorphous HfO₂ under amorphous SiO₂ (at O189, which was bonded to three Hf)", "note": "In HSE06 these atoms have left their sites in the clean stack, by up to 1.8 Å: in charge +5, N226, Hf7 and O224; in charge +4, Hf7 and O224; in charge +3 and +2, O181. The energies and levels of such a charge include that rearrangement. In HSE06's charge +5 and +4 the stack has rebonded well beyond the defect, and an atom over 5 Å away has moved by over 1 Å. Its energy and levels include that rearrangement. In HSE06's charge +5 and +4 the atoms that have moved or rebonded reach nearly or right across the cell, so that form may need its own periodic images. A cell of twice the area gave no check of it. In HSE06 the far atoms' potential fits the model of charge +5 poorly, so its correction is less sure.", "HSE06": 5.41, "HISS": 5.51, "r²SCAN": 5.34}, {"member": "2.8 Å into the amorphous HfO₂ from interface 1, amorphous HfO₂ under amorphous SiO₂ (at O80, which was bonded to three Hf)", "note": "In HSE06 these atoms have left their sites in the clean stack, by up to 2.6 Å: in charge +5, N226; in charge +4 and +2, N226 and O79. The energies and levels of such a charge include that rearrangement. In charge +5 the atoms ended in different forms in HSE06 and r²SCAN, so part of their difference is one of structure. In HSE06's charge +5 and +3 the stack has rebonded well beyond the defect, and an atom over 5 Å away has moved by over 1 Å. Its energy and levels include that rearrangement. In HSE06's charge +5, +4 and +3 the atoms that have moved or rebonded reach nearly or right across the cell, so that form may need its own periodic images. ", "HSE06": 5.26, "HISS": 5.38, "r²SCAN": 5.2}, {"member": "1.9 Å into the amorphous HfO₂ from interface 1, amorphous HfO₂ under amorphous SiO₂ (at O114, which was bonded to four Hf)", "note": "In HSE06's charge +5 every held start rebonded, so that the defect left the site at which it was made, or spread into the glass. A level to a charge that stayed includes that rearrangement, which needn't be undone when the carrier returns. In r²SCAN charge +4 lies 0.48 eV lower, by its relaxation alone, once the defect has moved to a site nearby, which isn't counted here. In HSE06 these atoms have left their sites in the clean stack, by up to 1.8 Å: in charge +4, N226 and Hf36; in charge +3, Hf36. The energies and levels of such a charge include that rearrangement. In charge +5 and +3 the atoms ended in different forms in HSE06 and r²SCAN, so part of their difference is one of structure. A cell of twice the area moves HSE06's energy of charge +3 by +0.27 eV, so the values aren't converged to better than that. In a cell of twice the area, charge +5, +3 and +2 relaxed to other bonds, which is part of its change there. In HSE06 the far atoms' potential fits the model of charge +5 poorly, so its correction is less sure.", "HSE06": 5.39, "HISS": 5.56, "r²SCAN": 5.3}, {"member": "1.3 Å into the amorphous HfO₂ from interface 1, amorphous HfO₂ under amorphous SiO₂ (at O222, which was bonded to three Hf)", "note": "In HSE06 these atoms have left their sites in the clean stack, by up to 2.5 Å: in charge +5 and +4, Hf40 and O78; in charge +3, Hf40, O50 and O98; in charge +2 and +1, O50 and O98. The energies and levels of such a charge include that rearrangement. In charge +3 and +1 the atoms ended in different forms in HSE06 and r²SCAN, so part of their difference is one of structure. In HSE06's charge +5, +4, +2 and +1 the stack has rebonded well beyond the defect, and an atom over 5 Å away has moved by over 1 Å. Its energy and levels include that rearrangement. A cell of twice the area moves HSE06's energy of charge +1 by +0.54 eV, so the values aren't converged to better than that. In a cell of twice the area, charge +1 relaxed to other bonds, which is part of its change there. In HSE06's charge +5 and +4 the atoms that have moved or rebonded reach nearly or right across the cell, so that form may need its own periodic images. In HSE06 the far atoms' potential fits the model of charge +5, +4 and +3 poorly, so its correction is less sure.", "HSE06": 5.36, "HISS": 5.47, "r²SCAN": 5.32}, {"member": "0.7 Å into the amorphous HfO₂ from interface 1, amorphous HfO₂ under amorphous SiO₂ (at O71, which was bonded to one Hf and one Si)", "note": "In HSE06 these atoms have left their sites in the clean stack, by up to 2.1 Å: in charge +5 and +4, N226. The energies and levels of such a charge include that rearrangement. In a cell of twice the area, charge +2 relaxed to other bonds, which is part of its change there. In HSE06's charge +5, +4 and +3 the atoms that have moved or rebonded reach nearly or right across the cell, so that form may need its own periodic images. A cell of twice the area gave no check of it. In HSE06 the far atoms' potential fits the model of charge +5 poorly, so its correction is less sure. ", "HSE06": 5.46, "HISS": 5.58, "r²SCAN": 5.38}, {"member": "0.7 Å into the amorphous SiO₂ from interface 1, amorphous HfO₂ under amorphous SiO₂ (at O83, which was bonded to two Si and one Hf)", "HSE06": 4.99, "HISS": 5.12, "r²SCAN": 4.88}, {"member": "1.7 Å into the amorphous SiO₂ from interface 1, amorphous HfO₂ under amorphous SiO₂ (at O44, which was bonded to one Hf and one Si)", "note": "A cell of twice the area moves HSE06's energy of charge +1 by -0.44 eV, 0 by -0.50 eV and −1 by -0.49 eV, so the values aren't converged to better than that.", "HSE06": 4.87, "HISS": 5.1, "r²SCAN": 4.79}, {"member": "4.9 Å into the amorphous SiO₂ from interface 1, amorphous HfO₂ under amorphous SiO₂ (at O168, which was bonded to two Si)", "note": "In a cell of twice the area, charge +1 relaxed to other bonds, which is part of its change there.", "HSE06": 5.49, "HISS": 5.67, "r²SCAN": 5.39}], "agreement": {"margin": 0.05, "all methods": {"on_each_member's_sign": {"agree": 8, "disagree": 0}, "on_each_pair's_order": {"agree": 20, "disagree": 0, "too_close_to_tell": 8}}, "HISS against HSE06": {"on_each_member's_sign": {"agree": 8, "disagree": 0}, "on_each_pair's_order": {"agree": 21, "disagree": 0, "too_close_to_tell": 7}, "mean_difference": 0.145, "mean_absolute_difference_as_percent_of_the_mean_size": 2.7, "mean_absolute_difference_in_changes_between_members_as_percent_of_their_mean_size": 19.8}, "r²SCAN against HSE06": {"on_each_member's_sign": {"agree": 8, "disagree": 0}, "on_each_pair's_order": {"agree": 22, "disagree": 0, "too_close_to_tell": 6}, "mean_difference": -0.0788, "mean_absolute_difference_as_percent_of_the_mean_size": 1.5, "mean_absolute_difference_in_changes_between_members_as_percent_of_their_mean_size": 10.5}}}, {"quantity": "the formation energy of charge −1, in eV, with atoms exchanged with their elements and the Fermi level at the valence edge of amorphous HfO₂", "methods_and_checks": ["Plane-wave PAW DFT, with waves that fade out about a cutoff of 510 eV and end at 561, the one k-point (¼, ¼, ¼) and 0.01 eV of Gaussian smearing. The meta-GGA r²SCAN and the screened hybrid HSE06 each relaxed all the atoms, at a fixed lattice. Each cell is a periodic stack of 200 to 350 atoms or so, and a charge's images are corrected for in a model of layered dielectrics. Each charge has the lowest form that a search found near that site with the charge kept at the defect. Where a level lies outside the stack's gap, one of its charges is only metastable, and may lie several eV over a form that gives its carrier to the bands. A layer's band edges are calculated apart, in the same functional on a k-mesh, and lined up by the potential at its inner atoms. They are the bulk material's, and lack a thin layer's confinement, though a monolayer's are those of the lone sheet. A crystal's have r²SCAN's shift from spin–orbit coupling, which nothing else has, and a glass's lie in the tails of its bands. Against 10 measured levels of dangling bonds at Si and SiC under SiO₂, HSE06 was 0.58 eV off on average (28% of the gap). That failed our check, as it did no better between like cases than predicting no change. On Si its +1/0 levels were on average 0.31 eV too low (28%), and its 0/−1 levels 0.13 eV too high (12%). On SiC those of a C adatom over a second-layer C, which may not be the measured centre, were 2.01 eV too high (62%). Against 46 measured levels of main-group defects in bulk crystals, placed in the middle of such stacks' channels, HSE06 gave a value for 43, and was 0.13 eV off on average (7% of the gap). That missed our marks, but beat predicting no change between like cases. Against 24 measured levels of transition metals placed likewise, HSE06 was 0.18 eV off on average (13% of the gap). That passed our check. Against 9 measured levels in insulators, which are less surely assigned, HSE06 gave a value for 7, and was 0.54 eV off on average (8% of the insulator's calculated gap), mostly too low. That missed our marks, but beat predicting no change between like cases. Against 36 measured valence offsets at insulators, HSE06 was 0.73 eV off on average (36% of their size), mostly too low. That missed our marks, but beat predicting no change between like cases. HSE06's isotropic hyperfine couplings were a median of 22% from 9 measured ones. That missed our marks, but beat predicting no change between like cases."], "members": [{"member": "5.5 Å into the amorphous HfO₂ from interface 1, amorphous HfO₂ under amorphous SiO₂ (at O189, which was bonded to three Hf)", "note": "In HSE06 these atoms have left their sites in the clean stack, by up to 1.8 Å: in charge +5, N226, Hf7 and O224; in charge +4, Hf7 and O224; in charge +3 and +2, O181. The energies and levels of such a charge include that rearrangement. In HSE06's charge +5 and +4 the stack has rebonded well beyond the defect, and an atom over 5 Å away has moved by over 1 Å. Its energy and levels include that rearrangement. In HSE06's charge +5 and +4 the atoms that have moved or rebonded reach nearly or right across the cell, so that form may need its own periodic images. A cell of twice the area gave no check of it. In HSE06 the far atoms' potential fits the model of charge +5 poorly, so its correction is less sure.", "HSE06": 7.8, "HISS": 8.61, "r²SCAN": 6.99}, {"member": "2.8 Å into the amorphous HfO₂ from interface 1, amorphous HfO₂ under amorphous SiO₂ (at O80, which was bonded to three Hf)", "note": "In HSE06 these atoms have left their sites in the clean stack, by up to 2.6 Å: in charge +5, N226; in charge +4 and +2, N226 and O79. The energies and levels of such a charge include that rearrangement. In charge +5 the atoms ended in different forms in HSE06 and r²SCAN, so part of their difference is one of structure. In HSE06's charge +5 and +3 the stack has rebonded well beyond the defect, and an atom over 5 Å away has moved by over 1 Å. Its energy and levels include that rearrangement. In HSE06's charge +5, +4 and +3 the atoms that have moved or rebonded reach nearly or right across the cell, so that form may need its own periodic images. ", "HSE06": 7.53, "HISS": 8.32, "r²SCAN": 6.74}, {"member": "1.9 Å into the amorphous HfO₂ from interface 1, amorphous HfO₂ under amorphous SiO₂ (at O114, which was bonded to four Hf)", "note": "In HSE06's charge +5 every held start rebonded, so that the defect left the site at which it was made, or spread into the glass. A level to a charge that stayed includes that rearrangement, which needn't be undone when the carrier returns. In r²SCAN charge +4 lies 0.48 eV lower, by its relaxation alone, once the defect has moved to a site nearby, which isn't counted here. In HSE06 these atoms have left their sites in the clean stack, by up to 1.8 Å: in charge +4, N226 and Hf36; in charge +3, Hf36. The energies and levels of such a charge include that rearrangement. In charge +5 and +3 the atoms ended in different forms in HSE06 and r²SCAN, so part of their difference is one of structure. A cell of twice the area moves HSE06's energy of charge +3 by +0.27 eV, so the values aren't converged to better than that. In a cell of twice the area, charge +5, +3 and +2 relaxed to other bonds, which is part of its change there. In HSE06 the far atoms' potential fits the model of charge +5 poorly, so its correction is less sure.", "HSE06": 6.62, "HISS": 7.37, "r²SCAN": 5.87}, {"member": "1.3 Å into the amorphous HfO₂ from interface 1, amorphous HfO₂ under amorphous SiO₂ (at O222, which was bonded to three Hf)", "note": "In HSE06 these atoms have left their sites in the clean stack, by up to 2.5 Å: in charge +5 and +4, Hf40 and O78; in charge +3, Hf40, O50 and O98; in charge +2 and +1, O50 and O98. The energies and levels of such a charge include that rearrangement. In charge +3 and +1 the atoms ended in different forms in HSE06 and r²SCAN, so part of their difference is one of structure. In HSE06's charge +5, +4, +2 and +1 the stack has rebonded well beyond the defect, and an atom over 5 Å away has moved by over 1 Å. Its energy and levels include that rearrangement. A cell of twice the area moves HSE06's energy of charge +1 by +0.54 eV, so the values aren't converged to better than that. In a cell of twice the area, charge +1 relaxed to other bonds, which is part of its change there. In HSE06's charge +5 and +4 the atoms that have moved or rebonded reach nearly or right across the cell, so that form may need its own periodic images. In HSE06 the far atoms' potential fits the model of charge +5, +4 and +3 poorly, so its correction is less sure.", "HSE06": 7.31, "HISS": 8.09, "r²SCAN": 6.54}, {"member": "0.7 Å into the amorphous HfO₂ from interface 1, amorphous HfO₂ under amorphous SiO₂ (at O71, which was bonded to one Hf and one Si)", "note": "In HSE06 these atoms have left their sites in the clean stack, by up to 2.1 Å: in charge +5 and +4, N226. The energies and levels of such a charge include that rearrangement. In a cell of twice the area, charge +2 relaxed to other bonds, which is part of its change there. In HSE06's charge +5, +4 and +3 the atoms that have moved or rebonded reach nearly or right across the cell, so that form may need its own periodic images. A cell of twice the area gave no check of it. In HSE06 the far atoms' potential fits the model of charge +5 poorly, so its correction is less sure. ", "HSE06": 7.09, "HISS": 7.85, "r²SCAN": 6.27}, {"member": "0.7 Å into the amorphous SiO₂ from interface 1, amorphous HfO₂ under amorphous SiO₂ (at O83, which was bonded to two Si and one Hf)", "HSE06": 6.71, "HISS": 7.45, "r²SCAN": 5.92}, {"member": "1.7 Å into the amorphous SiO₂ from interface 1, amorphous HfO₂ under amorphous SiO₂ (at O44, which was bonded to one Hf and one Si)", "note": "A cell of twice the area moves HSE06's energy of charge +1 by -0.44 eV, 0 by -0.50 eV and −1 by -0.49 eV, so the values aren't converged to better than that.", "HSE06": 6.47, "HISS": 7.27, "r²SCAN": 5.7}, {"member": "4.9 Å into the amorphous SiO₂ from interface 1, amorphous HfO₂ under amorphous SiO₂ (at O168, which was bonded to two Si)", "note": "In a cell of twice the area, charge +1 relaxed to other bonds, which is part of its change there.", "HSE06": 8.29, "HISS": 9.14, "r²SCAN": 7.5}], "agreement": {"margin": 0.05, "all methods": {"on_each_member's_sign": {"agree": 8, "disagree": 0}, "on_each_pair's_order": {"agree": 27, "disagree": 0, "too_close_to_tell": 1}}, "HISS against HSE06": {"on_each_member's_sign": {"agree": 8, "disagree": 0}, "on_each_pair's_order": {"agree": 28, "disagree": 0}, "mean_difference": 0.785, "mean_absolute_difference_as_percent_of_the_mean_size": 10.9, "mean_absolute_difference_in_changes_between_members_as_percent_of_their_mean_size": 5.6}, "r²SCAN against HSE06": {"on_each_member's_sign": {"agree": 8, "disagree": 0}, "on_each_pair's_order": {"agree": 27, "disagree": 0, "too_close_to_tell": 1}, "mean_difference": -0.786, "mean_absolute_difference_as_percent_of_the_mean_size": 10.9, "mean_absolute_difference_in_changes_between_members_as_percent_of_their_mean_size": 3.5}}}, {"quantity": "the level +2/−1, in eV over the valence edge of amorphous HfO₂", "methods_and_checks": ["Plane-wave PAW DFT, with waves that fade out about a cutoff of 510 eV and end at 561, the one k-point (¼, ¼, ¼) and 0.01 eV of Gaussian smearing. The meta-GGA r²SCAN and the screened hybrid HSE06 each relaxed all the atoms, at a fixed lattice. Each cell is a periodic stack of 200 to 350 atoms or so, and a charge's images are corrected for in a model of layered dielectrics. Each charge has the lowest form that a search found near that site with the charge kept at the defect. Where a level lies outside the stack's gap, one of its charges is only metastable, and may lie several eV over a form that gives its carrier to the bands. A layer's band edges are calculated apart, in the same functional on a k-mesh, and lined up by the potential at its inner atoms. They are the bulk material's, and lack a thin layer's confinement, though a monolayer's are those of the lone sheet. A crystal's have r²SCAN's shift from spin–orbit coupling, which nothing else has, and a glass's lie in the tails of its bands. Against 10 measured levels of dangling bonds at Si and SiC under SiO₂, HSE06 was 0.58 eV off on average (28% of the gap). That failed our check, as it did no better between like cases than predicting no change. On Si its +1/0 levels were on average 0.31 eV too low (28%), and its 0/−1 levels 0.13 eV too high (12%). On SiC those of a C adatom over a second-layer C, which may not be the measured centre, were 2.01 eV too high (62%). Against 46 measured levels of main-group defects in bulk crystals, placed in the middle of such stacks' channels, HSE06 gave a value for 43, and was 0.13 eV off on average (7% of the gap). That missed our marks, but beat predicting no change between like cases. Against 24 measured levels of transition metals placed likewise, HSE06 was 0.18 eV off on average (13% of the gap). That passed our check. Against 9 measured levels in insulators, which are less surely assigned, HSE06 gave a value for 7, and was 0.54 eV off on average (8% of the insulator's calculated gap), mostly too low. That missed our marks, but beat predicting no change between like cases. Against 36 measured valence offsets at insulators, HSE06 was 0.73 eV off on average (36% of their size), mostly too low. That missed our marks, but beat predicting no change between like cases. HSE06's isotropic hyperfine couplings were a median of 22% from 9 measured ones. That missed our marks, but beat predicting no change between like cases."], "members": [{"member": "1.9 Å into the amorphous HfO₂ from interface 1, amorphous HfO₂ under amorphous SiO₂ (at O114, which was bonded to four Hf)", "note": "In HSE06's charge +5 every held start rebonded, so that the defect left the site at which it was made, or spread into the glass. A level to a charge that stayed includes that rearrangement, which needn't be undone when the carrier returns. In r²SCAN charge +4 lies 0.48 eV lower, by its relaxation alone, once the defect has moved to a site nearby, which isn't counted here. In HSE06 these atoms have left their sites in the clean stack, by up to 1.8 Å: in charge +4, N226 and Hf36; in charge +3, Hf36. The energies and levels of such a charge include that rearrangement. In charge +5 and +3 the atoms ended in different forms in HSE06 and r²SCAN, so part of their difference is one of structure. A cell of twice the area moves HSE06's energy of charge +3 by +0.27 eV, so the values aren't converged to better than that. In a cell of twice the area, charge +5, +3 and +2 relaxed to other bonds, which is part of its change there. In HSE06 the far atoms' potential fits the model of charge +5 poorly, so its correction is less sure.", "HSE06": 1.48, "HISS": 2.0, "TASK": 0.8}, {"member": "1.3 Å into the amorphous HfO₂ from interface 1, amorphous HfO₂ under amorphous SiO₂ (at O222, which was bonded to three Hf)", "note": "In HSE06 these atoms have left their sites in the clean stack, by up to 2.5 Å: in charge +5 and +4, Hf40 and O78; in charge +3, Hf40, O50 and O98; in charge +2 and +1, O50 and O98. The energies and levels of such a charge include that rearrangement. In charge +3 and +1 the atoms ended in different forms in HSE06 and r²SCAN, so part of their difference is one of structure. In HSE06's charge +5, +4, +2 and +1 the stack has rebonded well beyond the defect, and an atom over 5 Å away has moved by over 1 Å. Its energy and levels include that rearrangement. A cell of twice the area moves HSE06's energy of charge +1 by +0.54 eV, so the values aren't converged to better than that. In a cell of twice the area, charge +1 relaxed to other bonds, which is part of its change there. In HSE06's charge +5 and +4 the atoms that have moved or rebonded reach nearly or right across the cell, so that form may need its own periodic images. In HSE06 the far atoms' potential fits the model of charge +5, +4 and +3 poorly, so its correction is less sure.", "HSE06": 2.18, "HISS": 2.7, "TASK": 1.4, "r²SCAN": 1.36}]}, {"quantity": "the level +1/−1, in eV over the valence edge of amorphous HfO₂", "methods_and_checks": ["Plane-wave PAW DFT, with waves that fade out about a cutoff of 510 eV and end at 561, the one k-point (¼, ¼, ¼) and 0.01 eV of Gaussian smearing. The meta-GGA r²SCAN and the screened hybrid HSE06 each relaxed all the atoms, at a fixed lattice. Each cell is a periodic stack of 200 to 350 atoms or so, and a charge's images are corrected for in a model of layered dielectrics. Each charge has the lowest form that a search found near that site with the charge kept at the defect. Where a level lies outside the stack's gap, one of its charges is only metastable, and may lie several eV over a form that gives its carrier to the bands. A layer's band edges are calculated apart, in the same functional on a k-mesh, and lined up by the potential at its inner atoms. They are the bulk material's, and lack a thin layer's confinement, though a monolayer's are those of the lone sheet. A crystal's have r²SCAN's shift from spin–orbit coupling, which nothing else has, and a glass's lie in the tails of its bands. Against 10 measured levels of dangling bonds at Si and SiC under SiO₂, HSE06 was 0.58 eV off on average (28% of the gap). That failed our check, as it did no better between like cases than predicting no change. On Si its +1/0 levels were on average 0.31 eV too low (28%), and its 0/−1 levels 0.13 eV too high (12%). On SiC those of a C adatom over a second-layer C, which may not be the measured centre, were 2.01 eV too high (62%). Against 46 measured levels of main-group defects in bulk crystals, placed in the middle of such stacks' channels, HSE06 gave a value for 43, and was 0.13 eV off on average (7% of the gap). That missed our marks, but beat predicting no change between like cases. Against 24 measured levels of transition metals placed likewise, HSE06 was 0.18 eV off on average (13% of the gap). That passed our check. Against 9 measured levels in insulators, which are less surely assigned, HSE06 gave a value for 7, and was 0.54 eV off on average (8% of the insulator's calculated gap), mostly too low. That missed our marks, but beat predicting no change between like cases. Against 36 measured valence offsets at insulators, HSE06 was 0.73 eV off on average (36% of their size), mostly too low. That missed our marks, but beat predicting no change between like cases. HSE06's isotropic hyperfine couplings were a median of 22% from 9 measured ones. That missed our marks, but beat predicting no change between like cases."], "members": [{"member": "1.9 Å into the amorphous HfO₂ from interface 1, amorphous HfO₂ under amorphous SiO₂ (at O114, which was bonded to four Hf)", "note": "In HSE06's charge +5 every held start rebonded, so that the defect left the site at which it was made, or spread into the glass. A level to a charge that stayed includes that rearrangement, which needn't be undone when the carrier returns. In r²SCAN charge +4 lies 0.48 eV lower, by its relaxation alone, once the defect has moved to a site nearby, which isn't counted here. In HSE06 these atoms have left their sites in the clean stack, by up to 1.8 Å: in charge +4, N226 and Hf36; in charge +3, Hf36. The energies and levels of such a charge include that rearrangement. In charge +5 and +3 the atoms ended in different forms in HSE06 and r²SCAN, so part of their difference is one of structure. A cell of twice the area moves HSE06's energy of charge +3 by +0.27 eV, so the values aren't converged to better than that. In a cell of twice the area, charge +5, +3 and +2 relaxed to other bonds, which is part of its change there. In HSE06 the far atoms' potential fits the model of charge +5 poorly, so its correction is less sure.", "HSE06": 1.52, "HISS": 1.99, "TASK": 0.78, "r²SCAN": 0.65}, {"member": "0.7 Å into the amorphous HfO₂ from interface 1, amorphous HfO₂ under amorphous SiO₂ (at O71, which was bonded to one Hf and one Si)", "note": "In HSE06 these atoms have left their sites in the clean stack, by up to 2.1 Å: in charge +5 and +4, N226. The energies and levels of such a charge include that rearrangement. In a cell of twice the area, charge +2 relaxed to other bonds, which is part of its change there. In HSE06's charge +5, +4 and +3 the atoms that have moved or rebonded reach nearly or right across the cell, so that form may need its own periodic images. A cell of twice the area gave no check of it. In HSE06 the far atoms' potential fits the model of charge +5 poorly, so its correction is less sure. ", "HSE06": 1.64, "HISS": 2.16, "TASK": 0.9, "r²SCAN": 0.79}, {"member": "1.7 Å into the amorphous SiO₂ from interface 1, amorphous HfO₂ under amorphous SiO₂ (at O44, which was bonded to one Hf and one Si)", "note": "A cell of twice the area moves HSE06's energy of charge +1 by -0.44 eV, 0 by -0.50 eV and −1 by -0.49 eV, so the values aren't converged to better than that.", "HSE06": 1.84, "HISS": 2.37, "TASK": 1.07, "r²SCAN": 1.0}], "agreement": {"margin": 0.05, "HISS against HSE06": {"on_each_member's_sign": {"agree": 3, "disagree": 0}, "on_each_pair's_order": {"agree": 3, "disagree": 0}, "mean_difference": 0.507, "mean_absolute_difference_as_percent_of_the_mean_size": 30.4, "mean_absolute_difference_in_changes_between_members_as_percent_of_their_mean_size": 18.8}, "TASK against HSE06": {"on_each_member's_sign": {"agree": 3, "disagree": 0}, "on_each_pair's_order": {"agree": 3, "disagree": 0}, "mean_difference": -0.75, "mean_absolute_difference_as_percent_of_the_mean_size": 45.0, "mean_absolute_difference_in_changes_between_members_as_percent_of_their_mean_size": 9.4}, "r²SCAN against HSE06": {"on_each_member's_sign": {"agree": 3, "disagree": 0}, "on_each_pair's_order": {"agree": 3, "disagree": 0}, "mean_difference": -0.853, "mean_absolute_difference_as_percent_of_the_mean_size": 51.2, "mean_absolute_difference_in_changes_between_members_as_percent_of_their_mean_size": 9.4}}}]}